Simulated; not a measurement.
{"series": "Added H atoms in amorphous In–Ga–Zn oxide (In:Ga:Zn = 5:1:6)", "what_changes": "the site", "about": "These values are gathered from the members' own records, and the series may have further members that aren't given here. A pair of members is compared in the methods that have both. The methods disagree on it if two put it in opposite orders, each by more than any stated margin, and it's otherwise too close to tell if one is within that margin. Signs are counted likewise. A percentage is null where the mean size is within the margin. Agreement between methods doesn't show that they're right.", "quantities": [{"quantity": "the level (+1/−1) from the conduction edge, in eV", "methods_and_checks": ["Plane-wave PAW DFT, in periodic amorphous cells of about 72 metal atoms that a learned potential quenched and r²SCAN relaxed. r²SCAN found the structures, and the hybrids are single points there. DD-PBE0 has 1/ε∞ of exact exchange, and HISS is a double range-separated hybrid. \"HSE06, relaxed\" is no single point, but has each structure converged again in HSE06. At each charge DFT relaxed starting structures about the site, and for a full shell that stayed there a learned potential proposed more. The lowest form at the site was taken, which needn't be the lowest in the cell. Where hops were searched, it then settled, step by step, into any lower minimum that it reaches with its electrons kept, either over less than 0.2 eV or, if that minimum is no hop away, by a way no higher than its lowest hop. Values are for the settled form unless they say otherwise. H was searched throughout one sphere, of radius 3.5 Å about an O, so its forms lie at different places. At +1 it's a hydroxyl. At −1 it was searched as H⁻ on metal, and separately as a hydroxyl beside two electrons that metals trap within 4.2 Å of the H, and a level takes the lower of those in each method unless it says otherwise. That second search mostly began by drawing two metals together as the O between them made way. It had no learned potential, hops or settling, so how fast its form arises is unknown, and charge 0 wasn't started from it. A formation energy has the Fermi level at the conduction edge, counts O from ½O₂ and H from ½H₂ at rest, and has Kumagai and Oba's correction for a charge's images. A level (q/q′) is the Fermi level at which those charges tie. Levels are counted from the same method's conduction edge in the perfect cell, with its atoms at rest, so a negative one is in the gap and a positive one in the band. A site that has no such form, as one that traps nothing, has no value. From each method's conduction edge, 29 levels lay on average 0.57 eV higher in r²SCAN than in the RPA with G₀W₀'s edge, and 0.40 higher in HSE06 (19 and 14% of G₀W₀'s gap). DD-PBE0's and HISS's differed from the RPA's by 2 and 5% of it (root mean squares), though their gaps are 17% wider. In a larger sample r²SCAN's offset from the RPA was about 60% greater in Ga₂O₃ than in In-rich films, and HSE06's 35% (from seven and eight levels), so both probably understate a fall in levels with Ga. Shallow forms may ionise in a larger cell, and are commonest in films with little Ga. We found no measured thermodynamic level or formation energy of this defect in an amorphous film, so those and their trends with composition are unchecked. r²SCAN and HSE06 make H a shallow donor in crystalline ZnO, In₂O₃ and β-Ga₂O₃, as H or muonium is observed to be, while DD-PBE0 and HISS put its (+1/−1) level 0.3 eV under β-Ga₂O₃'s conduction edge. In dense amorphous InGaZnO₄ each method makes the lowest H⁺ stabler than the lowest H⁻ up to the conduction edge, in all eight cells, and in HSE06 no neutral atom was stable at any of 58 sites, as measured carriers and muons imply. A hydroxyl beside two trapped electrons, which was searched after that check, is stabler than the cell's lowest H⁺ at the edge in one of them in DD-PBE0 and HISS, and in none in r²SCAN or HSE06. With no bar set, H⁻'s filled level there (at the 50 or so sites where it stood out from the valence band) was on average 27% shallower in HSE06 than a measured state that grows with H but may be OH's, and 3 to 6% deeper in HISS and DD-PBE0. Five of hydrogen's harmonic wavenumbers in crystalline ZnO and In₂O₃ were 5.3% from measured ones in r²SCAN (root mean square, with the stretches' anharmonicity taken out), which just misses our bar of 5%. HSE06's gap of amorphous InGaZnO₄ is 21% under measured ones, and DD-PBE0's and HISS's are 8 to 9% over."], "members": [{"member": "cell 1, site 103", "r²SCAN": 1.34, "HSE06": 1.2, "DD-PBE0": 0.88, "HISS": 0.84, "HSE06, relaxed": 1.16}, {"member": "cell 1, site 137", "r²SCAN": 1.15, "HSE06": 0.98, "DD-PBE0": 0.66, "HISS": 0.7, "HSE06, relaxed": 0.97}, {"member": "cell 1, site 138", "note": "Its trapped form is shallow in r²SCAN.", "r²SCAN": 1.08, "HSE06": 0.91, "DD-PBE0": 0.59, "HISS": 0.67}, {"member": "cell 1, site 149", "note": "Its trapped form is shallow in r²SCAN.", "r²SCAN": 1.04, "HSE06": 0.87, "DD-PBE0": 0.55, "HISS": 0.58, "HSE06, relaxed": 0.83}, {"member": "cell 2, site 109", "note": "Its trapped form is shallow in r²SCAN.", "r²SCAN": 0.58, "HSE06": 0.56, "DD-PBE0": 0.24, "HISS": 0.37, "HSE06, relaxed": 0.52}, {"member": "cell 2, site 112", "note": "Its trapped form is shallow in r²SCAN.", "r²SCAN": 0.8, "HSE06": 0.62, "DD-PBE0": 0.31, "HISS": 0.38, "HSE06, relaxed": 0.58}, {"member": "cell 2, site 133", "note": "Its trapped form is shallow in r²SCAN.", "r²SCAN": 0.71, "HSE06": 0.66, "DD-PBE0": 0.34, "HISS": 0.39}, {"member": "cell 2, site 145", "r²SCAN": 0.76, "HSE06": 0.6, "DD-PBE0": 0.27, "HISS": 0.33, "HSE06, relaxed": 0.53}, {"member": "cell 3, site 131", "note": "Its trapped form is shallow in r²SCAN.", "r²SCAN": 0.78, "HSE06": 0.66, "DD-PBE0": 0.34, "HISS": 0.47, "HSE06, relaxed": 0.63}, {"member": "cell 3, site 73", "r²SCAN": 0.83, "HSE06": 0.71, "DD-PBE0": 0.39, "HISS": 0.5, "HSE06, relaxed": 0.67}, {"member": "cell 3, site 79", "note": "Its trapped form is shallow in r²SCAN.", "r²SCAN": 1.18, "HSE06": 0.92, "DD-PBE0": 0.59, "HISS": 0.57, "HSE06, relaxed": 0.88}, {"member": "cell 3, site 97", "r²SCAN": 0.98, "HSE06": 0.86, "DD-PBE0": 0.54, "HISS": 0.67, "HSE06, relaxed": 0.83}, {"member": "cell 4, site 100", "note": "Its trapped form is shallow in r²SCAN.", "r²SCAN": 1.1, "HSE06": 0.91, "DD-PBE0": 0.6, "HISS": 0.62, "HSE06, relaxed": 0.88}, {"member": "cell 4, site 115", "note": "Its trapped form is shallow in r²SCAN.", "r²SCAN": 1.06, "HSE06": 0.95, "DD-PBE0": 0.62, "HISS": 0.67}, {"member": "cell 4, site 151", "note": "Its trapped form is shallow in r²SCAN.", "r²SCAN": 0.76, "HSE06": 0.54, "DD-PBE0": 0.22, "HISS": 0.2, "HSE06, relaxed": 0.51}, {"member": "cell 4, site 81", "note": "Its trapped form is shallow in r²SCAN.", "r²SCAN": 0.96, "HSE06": 0.8, "DD-PBE0": 0.48, "HISS": 0.54, "HSE06, relaxed": 0.77}, {"member": "cell 5, site 123", "note": "Its trapped form is shallow in r²SCAN.", "r²SCAN": 0.89, "HSE06": 0.76, "DD-PBE0": 0.45, "HISS": 0.56, "HSE06, relaxed": 0.71}, {"member": "cell 5, site 148", "note": "Its trapped form is shallow in r²SCAN.", "r²SCAN": 1.07, "HSE06": 0.98, "DD-PBE0": 0.66, "HISS": 0.69, "HSE06, relaxed": 0.93}, {"member": "cell 5, site 156", "note": "Its trapped form is shallow in r²SCAN.", "r²SCAN": 0.76, "HSE06": 0.58, "DD-PBE0": 0.27, "HSE06, relaxed": 0.55}, {"member": "cell 5, site 76", "note": "Its trapped form is shallow in r²SCAN.", "r²SCAN": 0.84, "HSE06": 0.63, "DD-PBE0": 0.3, "HISS": 0.31, "HSE06, relaxed": 0.59}, {"member": "cell 6, site 120", "note": "Its trapped form is shallow in r²SCAN.", "r²SCAN": 1.09, "HSE06": 0.9, "DD-PBE0": 0.58, "HISS": 0.63, "HSE06, relaxed": 0.86}, {"member": "cell 6, site 130", "r²SCAN": 1.19, "HSE06": 1.1, "DD-PBE0": 0.78, "HISS": 0.8, "HSE06, relaxed": 1.06}, {"member": "cell 6, site 133", "note": "Its trapped form is shallow in r²SCAN.", "r²SCAN": 1.23, "HSE06": 1.07, "DD-PBE0": 0.75, "HISS": 0.85, "HSE06, relaxed": 1.03}, {"member": "cell 6, site 82", "note": "Its trapped form is shallow in r²SCAN.", "r²SCAN": 0.92, "HSE06": 0.71, "DD-PBE0": 0.39, "HISS": 0.4, "HSE06, relaxed": 0.67}, {"member": "cell 7, site 100", "note": "Its trapped form is shallow in r²SCAN.", "r²SCAN": 0.53, "HSE06": 0.33, "DD-PBE0": 0.0, "HISS": -0.01, "HSE06, relaxed": 0.3}, {"member": "cell 7, site 101", "note": "Its trapped form is shallow in r²SCAN.", "r²SCAN": 1.04, "HSE06": 0.97, "DD-PBE0": 0.68, "HISS": 0.85}, {"member": "cell 7, site 121", "note": "Its trapped form is shallow in r²SCAN.", "r²SCAN": 0.89, "HSE06": 0.66, "DD-PBE0": 0.34, "HISS": 0.29, "HSE06, relaxed": 0.63}, {"member": "cell 7, site 139", "r²SCAN": 0.86, "HSE06": 0.63, "DD-PBE0": 0.31, "HISS": 0.33, "HSE06, relaxed": 0.62}]}, {"quantity": "the level (+1/−1) from the conduction edge once each charge has made the most downhill of its lowest few hops, if any, in eV", "methods_and_checks": ["Plane-wave PAW DFT, in periodic amorphous cells of about 72 metal atoms that a learned potential quenched and r²SCAN relaxed. r²SCAN found the structures, and the hybrids are single points there. DD-PBE0 has 1/ε∞ of exact exchange, and HISS is a double range-separated hybrid. \"HSE06, relaxed\" is no single point, but has each structure converged again in HSE06. At each charge DFT relaxed starting structures about the site, and for a full shell that stayed there a learned potential proposed more. The lowest form at the site was taken, which needn't be the lowest in the cell. Where hops were searched, it then settled, step by step, into any lower minimum that it reaches with its electrons kept, either over less than 0.2 eV or, if that minimum is no hop away, by a way no higher than its lowest hop. Values are for the settled form unless they say otherwise. H was searched throughout one sphere, of radius 3.5 Å about an O, so its forms lie at different places. At +1 it's a hydroxyl. At −1 it was searched as H⁻ on metal, and separately as a hydroxyl beside two electrons that metals trap within 4.2 Å of the H, and a level takes the lower of those in each method unless it says otherwise. That second search mostly began by drawing two metals together as the O between them made way. It had no learned potential, hops or settling, so how fast its form arises is unknown, and charge 0 wasn't started from it. A formation energy has the Fermi level at the conduction edge, counts O from ½O₂ and H from ½H₂ at rest, and has Kumagai and Oba's correction for a charge's images. A level (q/q′) is the Fermi level at which those charges tie. Levels are counted from the same method's conduction edge in the perfect cell, with its atoms at rest, so a negative one is in the gap and a positive one in the band. A site that has no such form, as one that traps nothing, has no value. From each method's conduction edge, 29 levels lay on average 0.57 eV higher in r²SCAN than in the RPA with G₀W₀'s edge, and 0.40 higher in HSE06 (19 and 14% of G₀W₀'s gap). DD-PBE0's and HISS's differed from the RPA's by 2 and 5% of it (root mean squares), though their gaps are 17% wider. In a larger sample r²SCAN's offset from the RPA was about 60% greater in Ga₂O₃ than in In-rich films, and HSE06's 35% (from seven and eight levels), so both probably understate a fall in levels with Ga. Shallow forms may ionise in a larger cell, and are commonest in films with little Ga. We found no measured thermodynamic level or formation energy of this defect in an amorphous film, so those and their trends with composition are unchecked. r²SCAN and HSE06 make H a shallow donor in crystalline ZnO, In₂O₃ and β-Ga₂O₃, as H or muonium is observed to be, while DD-PBE0 and HISS put its (+1/−1) level 0.3 eV under β-Ga₂O₃'s conduction edge. In dense amorphous InGaZnO₄ each method makes the lowest H⁺ stabler than the lowest H⁻ up to the conduction edge, in all eight cells, and in HSE06 no neutral atom was stable at any of 58 sites, as measured carriers and muons imply. A hydroxyl beside two trapped electrons, which was searched after that check, is stabler than the cell's lowest H⁺ at the edge in one of them in DD-PBE0 and HISS, and in none in r²SCAN or HSE06. With no bar set, H⁻'s filled level there (at the 50 or so sites where it stood out from the valence band) was on average 27% shallower in HSE06 than a measured state that grows with H but may be OH's, and 3 to 6% deeper in HISS and DD-PBE0. Five of hydrogen's harmonic wavenumbers in crystalline ZnO and In₂O₃ were 5.3% from measured ones in r²SCAN (root mean square, with the stretches' anharmonicity taken out), which just misses our bar of 5%. HSE06's gap of amorphous InGaZnO₄ is 21% under measured ones, and DD-PBE0's and HISS's are 8 to 9% over."], "members": [{"member": "cell 1, site 103", "r²SCAN": 1.34, "HSE06": 1.2, "DD-PBE0": 0.88, "HISS": 0.84, "HSE06, relaxed": 1.16}, {"member": "cell 1, site 137", "r²SCAN": 1.15, "HSE06": 0.98, "DD-PBE0": 0.66, "HISS": 0.7, "HSE06, relaxed": 0.97}, {"member": "cell 1, site 138", "note": "Its trapped form is shallow in r²SCAN.", "r²SCAN": 1.08, "HSE06": 0.91, "DD-PBE0": 0.59, "HISS": 0.67}, {"member": "cell 1, site 149", "note": "Its trapped form is shallow in r²SCAN.", "r²SCAN": 1.04, "HSE06": 0.87, "DD-PBE0": 0.55, "HISS": 0.58, "HSE06, relaxed": 0.83}, {"member": "cell 2, site 109", "note": "Its trapped form is shallow in r²SCAN.", "r²SCAN": 0.58, "HSE06": 0.56, "DD-PBE0": 0.24, "HISS": 0.37, "HSE06, relaxed": 0.52}, {"member": "cell 2, site 112", "note": "Its trapped form is shallow in r²SCAN.", "r²SCAN": 0.8, "HSE06": 0.62, "DD-PBE0": 0.31, "HISS": 0.38, "HSE06, relaxed": 0.58}, {"member": "cell 2, site 133", "note": "Its trapped form is shallow in r²SCAN.", "r²SCAN": 0.71, "HSE06": 0.66, "DD-PBE0": 0.34, "HISS": 0.39}, {"member": "cell 2, site 145", "r²SCAN": 0.76, "HSE06": 0.6, "DD-PBE0": 0.27, "HISS": 0.33, "HSE06, relaxed": 0.53}, {"member": "cell 3, site 131", "note": "Its trapped form is shallow in r²SCAN.", "r²SCAN": 0.78, "HSE06": 0.66, "DD-PBE0": 0.34, "HISS": 0.47, "HSE06, relaxed": 0.63}, {"member": "cell 3, site 73", "r²SCAN": 0.83, "HSE06": 0.71, "DD-PBE0": 0.39, "HISS": 0.5, "HSE06, relaxed": 0.67}, {"member": "cell 3, site 79", "note": "Its trapped form is shallow in r²SCAN.", "r²SCAN": 1.18, "HSE06": 0.92, "DD-PBE0": 0.59, "HISS": 0.57, "HSE06, relaxed": 0.88}, {"member": "cell 3, site 97", "r²SCAN": 0.98, "HSE06": 0.86, "DD-PBE0": 0.54, "HISS": 0.67, "HSE06, relaxed": 0.83}, {"member": "cell 4, site 100", "note": "Its trapped form is shallow in r²SCAN.", "r²SCAN": 1.1, "HSE06": 0.91, "DD-PBE0": 0.6, "HISS": 0.62, "HSE06, relaxed": 0.88}, {"member": "cell 4, site 115", "note": "Its trapped form is shallow in r²SCAN.", "r²SCAN": 1.06, "HSE06": 0.95, "DD-PBE0": 0.62, "HISS": 0.67}, {"member": "cell 4, site 151", "note": "Its trapped form is shallow in r²SCAN.", "r²SCAN": 0.9, "HSE06": 0.74, "DD-PBE0": 0.42, "HISS": 0.45, "HSE06, relaxed": 0.7}, {"member": "cell 4, site 81", "note": "Its trapped form is shallow in r²SCAN.", "r²SCAN": 0.96, "HSE06": 0.8, "DD-PBE0": 0.48, "HISS": 0.54, "HSE06, relaxed": 0.77}, {"member": "cell 5, site 123", "note": "Its trapped form is shallow in r²SCAN.", "r²SCAN": 0.89, "HSE06": 0.76, "DD-PBE0": 0.45, "HISS": 0.39, "HSE06, relaxed": 0.71}, {"member": "cell 5, site 148", "note": "Its trapped form is shallow in r²SCAN.", "r²SCAN": 0.94, "HSE06": 0.79, "DD-PBE0": 0.45, "HISS": 0.34, "HSE06, relaxed": 0.75}, {"member": "cell 5, site 156", "note": "Its trapped form is shallow in r²SCAN.", "r²SCAN": 0.76, "HSE06": 0.58, "DD-PBE0": 0.27, "HSE06, relaxed": 0.55}, {"member": "cell 5, site 76", "note": "Its trapped form is shallow in r²SCAN.", "r²SCAN": 0.84, "HSE06": 0.63, "DD-PBE0": 0.3, "HISS": 0.31, "HSE06, relaxed": 0.59}, {"member": "cell 6, site 120", "note": "Its trapped form is shallow in r²SCAN.", "r²SCAN": 1.09, "HSE06": 0.9, "DD-PBE0": 0.58, "HISS": 0.63, "HSE06, relaxed": 0.86}, {"member": "cell 6, site 130", "r²SCAN": 1.1, "HSE06": 0.95, "DD-PBE0": 0.62, "HISS": 0.61, "HSE06, relaxed": 0.89}, {"member": "cell 6, site 133", "note": "Its trapped form is shallow in r²SCAN.", "r²SCAN": 1.23, "HSE06": 1.07, "DD-PBE0": 0.75, "HISS": 0.85, "HSE06, relaxed": 1.03}, {"member": "cell 6, site 82", "note": "Its trapped form is shallow in r²SCAN.", "r²SCAN": 0.92, "HSE06": 0.71, "DD-PBE0": 0.39, "HISS": 0.4, "HSE06, relaxed": 0.67}, {"member": "cell 7, site 100", "note": "Its trapped form is shallow in r²SCAN.", "r²SCAN": 0.53, "HSE06": 0.33, "DD-PBE0": 0.0, "HISS": -0.01, "HSE06, relaxed": 0.3}, {"member": "cell 7, site 101", "note": "Its trapped form is shallow in r²SCAN.", "r²SCAN": 1.04, "HSE06": 0.97, "DD-PBE0": 0.68, "HISS": 0.85}, {"member": "cell 7, site 121", "note": "Its trapped form is shallow in r²SCAN.", "r²SCAN": 0.89, "HSE06": 0.66, "DD-PBE0": 0.34, "HISS": 0.29, "HSE06, relaxed": 0.63}, {"member": "cell 7, site 139", "r²SCAN": 0.86, "HSE06": 0.63, "DD-PBE0": 0.31, "HISS": 0.33, "HSE06, relaxed": 0.62}]}, {"quantity": "the formation energy at charge +1, in eV", "methods_and_checks": ["Plane-wave PAW DFT, in periodic amorphous cells of about 72 metal atoms that a learned potential quenched and r²SCAN relaxed. r²SCAN found the structures, and the hybrids are single points there. DD-PBE0 has 1/ε∞ of exact exchange, and HISS is a double range-separated hybrid. \"HSE06, relaxed\" is no single point, but has each structure converged again in HSE06. At each charge DFT relaxed starting structures about the site, and for a full shell that stayed there a learned potential proposed more. The lowest form at the site was taken, which needn't be the lowest in the cell. Where hops were searched, it then settled, step by step, into any lower minimum that it reaches with its electrons kept, either over less than 0.2 eV or, if that minimum is no hop away, by a way no higher than its lowest hop. Values are for the settled form unless they say otherwise. H was searched throughout one sphere, of radius 3.5 Å about an O, so its forms lie at different places. At +1 it's a hydroxyl. At −1 it was searched as H⁻ on metal, and separately as a hydroxyl beside two electrons that metals trap within 4.2 Å of the H, and a level takes the lower of those in each method unless it says otherwise. That second search mostly began by drawing two metals together as the O between them made way. It had no learned potential, hops or settling, so how fast its form arises is unknown, and charge 0 wasn't started from it. A formation energy has the Fermi level at the conduction edge, counts O from ½O₂ and H from ½H₂ at rest, and has Kumagai and Oba's correction for a charge's images. A level (q/q′) is the Fermi level at which those charges tie. Levels are counted from the same method's conduction edge in the perfect cell, with its atoms at rest, so a negative one is in the gap and a positive one in the band. A site that has no such form, as one that traps nothing, has no value. From each method's conduction edge, 29 levels lay on average 0.57 eV higher in r²SCAN than in the RPA with G₀W₀'s edge, and 0.40 higher in HSE06 (19 and 14% of G₀W₀'s gap). DD-PBE0's and HISS's differed from the RPA's by 2 and 5% of it (root mean squares), though their gaps are 17% wider. In a larger sample r²SCAN's offset from the RPA was about 60% greater in Ga₂O₃ than in In-rich films, and HSE06's 35% (from seven and eight levels), so both probably understate a fall in levels with Ga. Shallow forms may ionise in a larger cell, and are commonest in films with little Ga. We found no measured thermodynamic level or formation energy of this defect in an amorphous film, so those and their trends with composition are unchecked. r²SCAN and HSE06 make H a shallow donor in crystalline ZnO, In₂O₃ and β-Ga₂O₃, as H or muonium is observed to be, while DD-PBE0 and HISS put its (+1/−1) level 0.3 eV under β-Ga₂O₃'s conduction edge. In dense amorphous InGaZnO₄ each method makes the lowest H⁺ stabler than the lowest H⁻ up to the conduction edge, in all eight cells, and in HSE06 no neutral atom was stable at any of 58 sites, as measured carriers and muons imply. A hydroxyl beside two trapped electrons, which was searched after that check, is stabler than the cell's lowest H⁺ at the edge in one of them in DD-PBE0 and HISS, and in none in r²SCAN or HSE06. With no bar set, H⁻'s filled level there (at the 50 or so sites where it stood out from the valence band) was on average 27% shallower in HSE06 than a measured state that grows with H but may be OH's, and 3 to 6% deeper in HISS and DD-PBE0. Five of hydrogen's harmonic wavenumbers in crystalline ZnO and In₂O₃ were 5.3% from measured ones in r²SCAN (root mean square, with the stretches' anharmonicity taken out), which just misses our bar of 5%. HSE06's gap of amorphous InGaZnO₄ is 21% under measured ones, and DD-PBE0's and HISS's are 8 to 9% over."], "members": [{"member": "cell 1, site 103", "note": "Its own metals are InZn2.", "r²SCAN": -1.27, "HSE06": -1.08, "DD-PBE0": -0.77, "HISS": -0.74, "HSE06, relaxed": -1.03}, {"member": "cell 1, site 137", "note": "Its own metals are InZn2.", "r²SCAN": -1.21, "HSE06": -1.06, "DD-PBE0": -0.74, "HISS": -0.73, "HSE06, relaxed": -1.04}, {"member": "cell 1, site 138", "note": "Its own metals are In2Zn.", "r²SCAN": -0.96, "HSE06": -0.79, "DD-PBE0": -0.47, "HISS": -0.46, "HSE06, relaxed": -0.77}, {"member": "cell 1, site 149", "note": "Its own metals are In2Zn.", "r²SCAN": -0.91, "HSE06": -0.86, "DD-PBE0": -0.54, "HISS": -0.61, "HSE06, relaxed": -0.79}, {"member": "cell 2, site 109", "note": "Its own metals are InZn2.", "r²SCAN": -1.14, "HSE06": -0.98, "DD-PBE0": -0.67, "HISS": -0.77, "HSE06, relaxed": -0.94}, {"member": "cell 2, site 112", "note": "Its own metals are In2Zn.", "r²SCAN": -1.16, "HSE06": -1.03, "DD-PBE0": -0.71, "HISS": -0.79, "HSE06, relaxed": -0.98}, {"member": "cell 2, site 133", "note": "Its own metals are InGaZn.", "r²SCAN": -1.12, "HSE06": -0.91, "DD-PBE0": -0.59, "HISS": -0.56, "HSE06, relaxed": -0.87}, {"member": "cell 2, site 145", "note": "Its own metals are In2Zn.", "r²SCAN": -1.27, "HSE06": -1.15, "DD-PBE0": -0.83, "HISS": -0.97, "HSE06, relaxed": -1.09}, {"member": "cell 3, site 131", "note": "Its own metals are In2Zn.", "r²SCAN": -0.98, "HSE06": -0.81, "DD-PBE0": -0.49, "HISS": -0.52, "HSE06, relaxed": -0.77}, {"member": "cell 3, site 73", "note": "Its own metals are In2Zn.", "r²SCAN": -1.35, "HSE06": -1.26, "DD-PBE0": -0.95, "HISS": -1.02, "HSE06, relaxed": -1.21}, {"member": "cell 3, site 79", "note": "Its own metals are In2Zn.", "r²SCAN": -1.34, "HSE06": -1.02, "DD-PBE0": -0.69, "HISS": -0.5, "HSE06, relaxed": -0.98}, {"member": "cell 3, site 97", "note": "Its own metals are InZn2.", "r²SCAN": -1.37, "HSE06": -1.21, "DD-PBE0": -0.89, "HISS": -0.88, "HSE06, relaxed": -1.18}, {"member": "cell 4, site 100", "note": "Its own metals are In2Zn.", "r²SCAN": -0.89, "HSE06": -0.71, "DD-PBE0": -0.39, "HISS": -0.38, "HSE06, relaxed": -0.68}, {"member": "cell 4, site 115", "note": "Its own metals are In2Zn.", "r²SCAN": -0.88, "HSE06": -0.71, "DD-PBE0": -0.39, "HISS": -0.35, "HSE06, relaxed": -0.68}, {"member": "cell 4, site 151", "note": "Its own metals are In2.", "r²SCAN": -0.63, "HSE06": -0.39, "DD-PBE0": -0.06, "HISS": 0.04}, {"member": "cell 4, site 81", "note": "Its own metals are InZn2.", "r²SCAN": -0.84, "HSE06": -0.68, "HISS": -0.37, "HSE06, relaxed": -0.66}, {"member": "cell 5, site 123", "note": "Its own metals are In3.", "r²SCAN": -1.11, "HSE06": -0.92, "DD-PBE0": -0.6, "HISS": -0.6, "HSE06, relaxed": -0.88}, {"member": "cell 5, site 148", "note": "Its own metals are InZn2.", "r²SCAN": -1.15, "HSE06": -1.01, "DD-PBE0": -0.67, "HISS": -0.53, "HSE06, relaxed": -0.96}, {"member": "cell 5, site 156", "note": "Its own metals are Zn3.", "r²SCAN": -1.09, "HSE06": -0.9, "DD-PBE0": -0.57, "HISS": -0.55, "HSE06, relaxed": -0.87}, {"member": "cell 5, site 76", "note": "Its own metals are InZn2.", "r²SCAN": -1.26, "HSE06": -1.09, "DD-PBE0": -0.78, "HISS": -0.81, "HSE06, relaxed": -1.06}, {"member": "cell 6, site 120", "note": "Its own metals are In3.", "r²SCAN": -1.12, "HSE06": -0.92, "DD-PBE0": -0.6, "HISS": -0.58, "HSE06, relaxed": -0.87}, {"member": "cell 6, site 130", "note": "Its own metals are In2Zn.", "r²SCAN": -1.04, "HSE06": -0.94, "DD-PBE0": -0.61, "HISS": -0.62, "HSE06, relaxed": -0.88}, {"member": "cell 6, site 133", "note": "Its own metals are In3.", "r²SCAN": -1.01, "HSE06": -0.92, "DD-PBE0": -0.6, "HISS": -0.69, "HSE06, relaxed": -0.89}, {"member": "cell 6, site 82", "note": "Its own metals are In2Zn.", "r²SCAN": -1.03, "HSE06": -0.83, "DD-PBE0": -0.5, "HISS": -0.5, "HSE06, relaxed": -0.78}, {"member": "cell 7, site 100", "note": "Its own metals are In2Zn.", "r²SCAN": -1.05, "HSE06": -0.89, "DD-PBE0": -0.57, "HISS": -0.53, "HSE06, relaxed": -0.86}, {"member": "cell 7, site 101", "note": "Its own metals are In3.", "r²SCAN": -1.08, "HSE06": -0.94, "DD-PBE0": -0.62, "HISS": -0.65}, {"member": "cell 7, site 121", "note": "Its own metals are In2.", "r²SCAN": -1.11, "HSE06": -0.97, "DD-PBE0": -0.65, "HISS": -0.62, "HSE06, relaxed": -0.95}, {"member": "cell 7, site 139", "note": "Its own metals are In3.", "r²SCAN": -1.44, "HSE06": -1.33, "DD-PBE0": -1.02, "HISS": -1.2, "HSE06, relaxed": -1.33}]}, {"quantity": "the formation energy at charge −1, in eV", "methods_and_checks": ["Plane-wave PAW DFT, in periodic amorphous cells of about 72 metal atoms that a learned potential quenched and r²SCAN relaxed. r²SCAN found the structures, and the hybrids are single points there. DD-PBE0 has 1/ε∞ of exact exchange, and HISS is a double range-separated hybrid. \"HSE06, relaxed\" is no single point, but has each structure converged again in HSE06. At each charge DFT relaxed starting structures about the site, and for a full shell that stayed there a learned potential proposed more. The lowest form at the site was taken, which needn't be the lowest in the cell. Where hops were searched, it then settled, step by step, into any lower minimum that it reaches with its electrons kept, either over less than 0.2 eV or, if that minimum is no hop away, by a way no higher than its lowest hop. Values are for the settled form unless they say otherwise. H was searched throughout one sphere, of radius 3.5 Å about an O, so its forms lie at different places. At +1 it's a hydroxyl. At −1 it was searched as H⁻ on metal, and separately as a hydroxyl beside two electrons that metals trap within 4.2 Å of the H, and a level takes the lower of those in each method unless it says otherwise. That second search mostly began by drawing two metals together as the O between them made way. It had no learned potential, hops or settling, so how fast its form arises is unknown, and charge 0 wasn't started from it. A formation energy has the Fermi level at the conduction edge, counts O from ½O₂ and H from ½H₂ at rest, and has Kumagai and Oba's correction for a charge's images. A level (q/q′) is the Fermi level at which those charges tie. Levels are counted from the same method's conduction edge in the perfect cell, with its atoms at rest, so a negative one is in the gap and a positive one in the band. A site that has no such form, as one that traps nothing, has no value. From each method's conduction edge, 29 levels lay on average 0.57 eV higher in r²SCAN than in the RPA with G₀W₀'s edge, and 0.40 higher in HSE06 (19 and 14% of G₀W₀'s gap). DD-PBE0's and HISS's differed from the RPA's by 2 and 5% of it (root mean squares), though their gaps are 17% wider. In a larger sample r²SCAN's offset from the RPA was about 60% greater in Ga₂O₃ than in In-rich films, and HSE06's 35% (from seven and eight levels), so both probably understate a fall in levels with Ga. Shallow forms may ionise in a larger cell, and are commonest in films with little Ga. We found no measured thermodynamic level or formation energy of this defect in an amorphous film, so those and their trends with composition are unchecked. r²SCAN and HSE06 make H a shallow donor in crystalline ZnO, In₂O₃ and β-Ga₂O₃, as H or muonium is observed to be, while DD-PBE0 and HISS put its (+1/−1) level 0.3 eV under β-Ga₂O₃'s conduction edge. In dense amorphous InGaZnO₄ each method makes the lowest H⁺ stabler than the lowest H⁻ up to the conduction edge, in all eight cells, and in HSE06 no neutral atom was stable at any of 58 sites, as measured carriers and muons imply. A hydroxyl beside two trapped electrons, which was searched after that check, is stabler than the cell's lowest H⁺ at the edge in one of them in DD-PBE0 and HISS, and in none in r²SCAN or HSE06. With no bar set, H⁻'s filled level there (at the 50 or so sites where it stood out from the valence band) was on average 27% shallower in HSE06 than a measured state that grows with H but may be OH's, and 3 to 6% deeper in HISS and DD-PBE0. Five of hydrogen's harmonic wavenumbers in crystalline ZnO and In₂O₃ were 5.3% from measured ones in r²SCAN (root mean square, with the stretches' anharmonicity taken out), which just misses our bar of 5%. HSE06's gap of amorphous InGaZnO₄ is 21% under measured ones, and DD-PBE0's and HISS's are 8 to 9% over."], "members": [{"member": "cell 1, site 103", "r²SCAN": 1.41, "HSE06": 1.31, "DD-PBE0": 0.99, "HISS": 0.94, "HSE06, relaxed": 1.28}, {"member": "cell 1, site 137", "r²SCAN": 1.08, "HSE06": 0.89, "DD-PBE0": 0.57, "HISS": 0.66, "HSE06, relaxed": 0.89}, {"member": "cell 1, site 138", "note": "Its trapped form is shallow in r²SCAN.", "r²SCAN": 1.21, "HSE06": 1.02, "DD-PBE0": 0.7, "HISS": 0.88}, {"member": "cell 1, site 149", "note": "Its trapped form is shallow in r²SCAN.", "r²SCAN": 1.17, "HSE06": 0.89, "DD-PBE0": 0.57, "HISS": 0.55, "HSE06, relaxed": 0.86}, {"member": "cell 2, site 109", "note": "Its trapped form is shallow in r²SCAN.", "r²SCAN": 0.02, "HSE06": 0.13, "DD-PBE0": -0.19, "HISS": -0.04, "HSE06, relaxed": 0.1}, {"member": "cell 2, site 112", "note": "Its trapped form is shallow in r²SCAN.", "r²SCAN": 0.43, "HSE06": 0.22, "DD-PBE0": -0.1, "HISS": -0.04, "HSE06, relaxed": 0.18}, {"member": "cell 2, site 133", "note": "Its trapped form is shallow in r²SCAN.", "r²SCAN": 0.31, "HSE06": 0.42, "DD-PBE0": 0.08, "HISS": 0.21}, {"member": "cell 2, site 145", "r²SCAN": 0.25, "HSE06": 0.05, "DD-PBE0": -0.28, "HISS": -0.31, "HSE06, relaxed": -0.02}, {"member": "cell 3, site 131", "note": "Its trapped form is shallow in r²SCAN.", "r²SCAN": 0.58, "HSE06": 0.51, "DD-PBE0": 0.19, "HISS": 0.42, "HSE06, relaxed": 0.49}, {"member": "cell 3, site 73", "r²SCAN": 0.31, "HSE06": 0.16, "DD-PBE0": -0.17, "HISS": -0.03, "HSE06, relaxed": 0.14}, {"member": "cell 3, site 79", "note": "Its trapped form is shallow in r²SCAN.", "r²SCAN": 1.02, "HSE06": 0.81, "DD-PBE0": 0.5, "HISS": 0.64, "HSE06, relaxed": 0.77}, {"member": "cell 3, site 97", "r²SCAN": 0.58, "HSE06": 0.51, "DD-PBE0": 0.19, "HISS": 0.47, "HSE06, relaxed": 0.48}, {"member": "cell 4, site 100", "note": "Its trapped form is shallow in r²SCAN.", "r²SCAN": 1.31, "HSE06": 1.12, "DD-PBE0": 0.8, "HISS": 0.85, "HSE06, relaxed": 1.08}, {"member": "cell 4, site 115", "note": "Its trapped form is shallow in r²SCAN.", "r²SCAN": 1.24, "HSE06": 1.18, "DD-PBE0": 0.86, "HISS": 0.99}, {"member": "cell 4, site 151", "note": "Its trapped form is shallow in r²SCAN.", "r²SCAN": 0.89, "HSE06": 0.7, "DD-PBE0": 0.38, "HISS": 0.45, "HSE06, relaxed": 0.66}, {"member": "cell 4, site 81", "note": "Its trapped form is shallow in r²SCAN.", "r²SCAN": 1.08, "HSE06": 0.92, "DD-PBE0": 0.6, "HISS": 0.71, "HSE06, relaxed": 0.88}, {"member": "cell 5, site 123", "note": "Its trapped form is shallow in r²SCAN.", "r²SCAN": 0.67, "HSE06": 0.6, "DD-PBE0": 0.29, "HISS": 0.52, "HSE06, relaxed": 0.54}, {"member": "cell 5, site 148", "note": "Its trapped form is shallow in r²SCAN.", "r²SCAN": 0.99, "HSE06": 0.95, "DD-PBE0": 0.64, "HISS": 0.85, "HSE06, relaxed": 0.9}, {"member": "cell 5, site 156", "note": "Its trapped form is shallow in r²SCAN.", "r²SCAN": 0.43, "HSE06": 0.27, "DD-PBE0": -0.04, "HISS": 0.16, "HSE06, relaxed": 0.23}, {"member": "cell 5, site 76", "note": "Its trapped form is shallow in r²SCAN.", "r²SCAN": 0.42, "HSE06": 0.16, "DD-PBE0": -0.17, "HISS": -0.19, "HSE06, relaxed": 0.12}, {"member": "cell 6, site 120", "note": "Its trapped form is shallow in r²SCAN.", "r²SCAN": 1.06, "HSE06": 0.88, "DD-PBE0": 0.56, "HISS": 0.67, "HSE06, relaxed": 0.84}, {"member": "cell 6, site 130", "r²SCAN": 1.33, "HSE06": 1.26, "DD-PBE0": 0.94, "HISS": 0.99, "HSE06, relaxed": 1.23}, {"member": "cell 6, site 133", "note": "Its trapped form is shallow in r²SCAN.", "r²SCAN": 1.46, "HSE06": 1.21, "DD-PBE0": 0.9, "HISS": 1.01, "HSE06, relaxed": 1.17}, {"member": "cell 6, site 82", "note": "Its trapped form is shallow in r²SCAN.", "r²SCAN": 0.81, "HSE06": 0.6, "DD-PBE0": 0.27, "HISS": 0.3, "HSE06, relaxed": 0.56}, {"member": "cell 7, site 100", "note": "Its trapped form is shallow in r²SCAN.", "r²SCAN": 0.01, "HSE06": -0.23, "DD-PBE0": -0.56, "HISS": -0.56, "HSE06, relaxed": -0.27}, {"member": "cell 7, site 101", "note": "Its trapped form is shallow in r²SCAN.", "r²SCAN": 1.0, "HSE06": 1.01, "DD-PBE0": 0.74, "HISS": 1.05, "HSE06, relaxed": 0.93}, {"member": "cell 7, site 121", "note": "Its trapped form is shallow in r²SCAN.", "r²SCAN": 0.68, "HSE06": 0.35, "DD-PBE0": 0.03, "HISS": -0.04, "HSE06, relaxed": 0.31}, {"member": "cell 7, site 139", "r²SCAN": 0.27, "HSE06": -0.08, "DD-PBE0": -0.41, "HISS": -0.53, "HSE06, relaxed": -0.09}], "agreement": {"margin": 0.05, "all methods": {"on_each_member's_sign": {"agree": 19, "disagree": 6, "too_close_to_tell": 3}, "on_each_pair's_order": {"agree": 302, "disagree": 35, "too_close_to_tell": 41}}, "HSE06 against r²SCAN": {"on_each_member's_sign": {"agree": 24, "disagree": 1, "too_close_to_tell": 3}, "on_each_pair's_order": {"agree": 329, "disagree": 16, "too_close_to_tell": 33}, "mean_difference": -0.15, "mean_absolute_difference_as_percent_of_the_mean_size": 21.2, "mean_absolute_difference_in_changes_between_members_as_percent_of_their_mean_size": 25.3}, "DD-PBE0 against r²SCAN": {"on_each_member's_sign": {"agree": 19, "disagree": 5, "too_close_to_tell": 4}, "on_each_pair's_order": {"agree": 329, "disagree": 15, "too_close_to_tell": 34}, "mean_difference": -0.469, "mean_absolute_difference_as_percent_of_the_mean_size": 59.7, "mean_absolute_difference_in_changes_between_members_as_percent_of_their_mean_size": 26.1}, "HISS against r²SCAN": {"on_each_member's_sign": {"agree": 20, "disagree": 3, "too_close_to_tell": 5}, "on_each_pair's_order": {"agree": 303, "disagree": 32, "too_close_to_tell": 43}, "mean_difference": -0.373, "mean_absolute_difference_as_percent_of_the_mean_size": 47.9, "mean_absolute_difference_in_changes_between_members_as_percent_of_their_mean_size": 47.2}, "HSE06, relaxed against r²SCAN": {"on_each_member's_sign": {"agree": 21, "disagree": 1, "too_close_to_tell": 3}, "on_each_pair's_order": {"agree": 260, "disagree": 8, "too_close_to_tell": 32}, "mean_difference": -0.2, "mean_absolute_difference_as_percent_of_the_mean_size": 26.8, "mean_absolute_difference_in_changes_between_members_as_percent_of_their_mean_size": 23.2}}}, {"quantity": "the level (+1/−1) from the conduction edge with H⁻ alone at −1, in eV", "methods_and_checks": ["Plane-wave PAW DFT, in periodic amorphous cells of about 72 metal atoms that a learned potential quenched and r²SCAN relaxed. r²SCAN found the structures, and the hybrids are single points there. DD-PBE0 has 1/ε∞ of exact exchange, and HISS is a double range-separated hybrid. \"HSE06, relaxed\" is no single point, but has each structure converged again in HSE06. At each charge DFT relaxed starting structures about the site, and for a full shell that stayed there a learned potential proposed more. The lowest form at the site was taken, which needn't be the lowest in the cell. Where hops were searched, it then settled, step by step, into any lower minimum that it reaches with its electrons kept, either over less than 0.2 eV or, if that minimum is no hop away, by a way no higher than its lowest hop. Values are for the settled form unless they say otherwise. H was searched throughout one sphere, of radius 3.5 Å about an O, so its forms lie at different places. At +1 it's a hydroxyl. At −1 it was searched as H⁻ on metal, and separately as a hydroxyl beside two electrons that metals trap within 4.2 Å of the H, and a level takes the lower of those in each method unless it says otherwise. That second search mostly began by drawing two metals together as the O between them made way. It had no learned potential, hops or settling, so how fast its form arises is unknown, and charge 0 wasn't started from it. A formation energy has the Fermi level at the conduction edge, counts O from ½O₂ and H from ½H₂ at rest, and has Kumagai and Oba's correction for a charge's images. A level (q/q′) is the Fermi level at which those charges tie. Levels are counted from the same method's conduction edge in the perfect cell, with its atoms at rest, so a negative one is in the gap and a positive one in the band. A site that has no such form, as one that traps nothing, has no value. From each method's conduction edge, 29 levels lay on average 0.57 eV higher in r²SCAN than in the RPA with G₀W₀'s edge, and 0.40 higher in HSE06 (19 and 14% of G₀W₀'s gap). DD-PBE0's and HISS's differed from the RPA's by 2 and 5% of it (root mean squares), though their gaps are 17% wider. In a larger sample r²SCAN's offset from the RPA was about 60% greater in Ga₂O₃ than in In-rich films, and HSE06's 35% (from seven and eight levels), so both probably understate a fall in levels with Ga. Shallow forms may ionise in a larger cell, and are commonest in films with little Ga. We found no measured thermodynamic level or formation energy of this defect in an amorphous film, so those and their trends with composition are unchecked. r²SCAN and HSE06 make H a shallow donor in crystalline ZnO, In₂O₃ and β-Ga₂O₃, as H or muonium is observed to be, while DD-PBE0 and HISS put its (+1/−1) level 0.3 eV under β-Ga₂O₃'s conduction edge. In dense amorphous InGaZnO₄ each method makes the lowest H⁺ stabler than the lowest H⁻ up to the conduction edge, in all eight cells, and in HSE06 no neutral atom was stable at any of 58 sites, as measured carriers and muons imply. A hydroxyl beside two trapped electrons, which was searched after that check, is stabler than the cell's lowest H⁺ at the edge in one of them in DD-PBE0 and HISS, and in none in r²SCAN or HSE06. With no bar set, H⁻'s filled level there (at the 50 or so sites where it stood out from the valence band) was on average 27% shallower in HSE06 than a measured state that grows with H but may be OH's, and 3 to 6% deeper in HISS and DD-PBE0. Five of hydrogen's harmonic wavenumbers in crystalline ZnO and In₂O₃ were 5.3% from measured ones in r²SCAN (root mean square, with the stretches' anharmonicity taken out), which just misses our bar of 5%. HSE06's gap of amorphous InGaZnO₄ is 21% under measured ones, and DD-PBE0's and HISS's are 8 to 9% over."], "members": [{"member": "cell 1, site 103", "r²SCAN": 1.34, "HSE06": 1.2, "DD-PBE0": 0.88, "HISS": 0.84, "HSE06, relaxed": 1.16}, {"member": "cell 1, site 137", "r²SCAN": 1.58, "HSE06": 1.42, "DD-PBE0": 1.09, "HISS": 1.04, "HSE06, relaxed": 1.39}, {"member": "cell 1, site 138", "r²SCAN": 1.2, "HSE06": 1.05, "DD-PBE0": 0.72, "HISS": 0.68, "HSE06, relaxed": 1.02}, {"member": "cell 1, site 149", "r²SCAN": 1.13, "HSE06": 1.02, "DD-PBE0": 0.7, "HISS": 0.7, "HSE06, relaxed": 0.98}, {"member": "cell 2, site 109", "r²SCAN": 1.17, "HSE06": 1.02, "DD-PBE0": 0.69, "HISS": 0.69, "HSE06, relaxed": 0.97}, {"member": "cell 2, site 112", "r²SCAN": 1.03, "HSE06": 0.97, "DD-PBE0": 0.64, "HISS": 0.71, "HSE06, relaxed": 0.93}, {"member": "cell 2, site 133", "r²SCAN": 1.22, "HSE06": 1.1, "DD-PBE0": 0.77, "HISS": 0.79, "HSE06, relaxed": 1.05}, {"member": "cell 2, site 145", "r²SCAN": 1.27, "HSE06": 1.15, "DD-PBE0": 0.82, "HISS": 0.87, "HSE06, relaxed": 1.1}, {"member": "cell 3, site 131", "r²SCAN": 1.13, "HSE06": 1.02, "DD-PBE0": 0.7, "HISS": 0.74, "HSE06, relaxed": 0.99}, {"member": "cell 3, site 73", "r²SCAN": 1.08, "HSE06": 1.04, "DD-PBE0": 0.72, "HISS": 0.8, "HSE06, relaxed": 0.99}, {"member": "cell 3, site 79", "r²SCAN": 1.34, "HSE06": 1.13, "DD-PBE0": 0.8, "HISS": 0.72, "HSE06, relaxed": 1.1}, {"member": "cell 3, site 97", "r²SCAN": 1.3, "HSE06": 1.17, "DD-PBE0": 0.85, "HISS": 0.86, "HSE06, relaxed": 1.13}, {"member": "cell 4, site 100", "r²SCAN": 1.11, "HSE06": 0.95, "DD-PBE0": 0.62, "HISS": 0.62, "HSE06, relaxed": 0.91}, {"member": "cell 4, site 115", "r²SCAN": 1.24, "HSE06": 1.14, "DD-PBE0": 0.81, "HISS": 0.77, "HSE06, relaxed": 1.11}, {"member": "cell 4, site 151", "r²SCAN": 0.93, "HSE06": 0.73, "DD-PBE0": 0.4, "HISS": 0.32, "HSE06, relaxed": 0.69}, {"member": "cell 4, site 81", "r²SCAN": 1.23, "HSE06": 1.09, "DD-PBE0": 0.76, "HISS": 0.75, "HSE06, relaxed": 1.04}, {"member": "cell 5, site 123", "r²SCAN": 1.27, "HSE06": 1.17, "DD-PBE0": 0.85, "HISS": 0.89, "HSE06, relaxed": 1.14}, {"member": "cell 5, site 148", "r²SCAN": 1.28, "HSE06": 1.16, "DD-PBE0": 0.82, "HISS": 0.76, "HSE06, relaxed": 1.12}, {"member": "cell 5, site 156", "r²SCAN": 1.06, "HSE06": 0.85, "DD-PBE0": 0.52, "HISS": 0.43, "HSE06, relaxed": 0.82}, {"member": "cell 5, site 76", "r²SCAN": 0.99, "HSE06": 0.79, "DD-PBE0": 0.46, "HISS": 0.41, "HSE06, relaxed": 0.75}, {"member": "cell 6, site 120", "r²SCAN": 1.45, "HSE06": 1.32, "DD-PBE0": 1.0, "HISS": 1.02, "HSE06, relaxed": 1.29}, {"member": "cell 6, site 130", "r²SCAN": 1.19, "HSE06": 1.11, "DD-PBE0": 0.78, "HISS": 0.8, "HSE06, relaxed": 1.06}, {"member": "cell 6, site 133", "r²SCAN": 1.4, "HSE06": 1.22, "DD-PBE0": 0.89, "HISS": 0.86, "HSE06, relaxed": 1.18}, {"member": "cell 6, site 82", "r²SCAN": 1.01, "HSE06": 0.84, "DD-PBE0": 0.51, "HISS": 0.45, "HSE06, relaxed": 0.79}, {"member": "cell 7, site 100", "r²SCAN": 1.26, "HSE06": 1.05, "DD-PBE0": 0.72, "HISS": 0.63, "HSE06, relaxed": 1.02}, {"member": "cell 7, site 101", "r²SCAN": 1.25, "HSE06": 1.15, "DD-PBE0": 0.83, "HISS": 0.85}, {"member": "cell 7, site 121", "r²SCAN": 1.04, "HSE06": 0.9, "DD-PBE0": 0.57, "HISS": 0.52, "HSE06, relaxed": 0.87}, {"member": "cell 7, site 139", "r²SCAN": 1.42, "HSE06": 1.3, "DD-PBE0": 0.98, "HISS": 1.05, "HSE06, relaxed": 1.28}], "agreement": {"margin": 0.05, "all methods": {"on_each_member's_sign": {"agree": 28, "disagree": 0}, "on_each_pair's_order": {"agree": 242, "disagree": 16, "too_close_to_tell": 120}}, "HSE06 against r²SCAN": {"on_each_member's_sign": {"agree": 28, "disagree": 0}, "on_each_pair's_order": {"agree": 273, "disagree": 1, "too_close_to_tell": 104}, "mean_difference": -0.138, "mean_absolute_difference_as_percent_of_the_mean_size": 11.4, "mean_absolute_difference_in_changes_between_members_as_percent_of_their_mean_size": 29.2}, "DD-PBE0 against r²SCAN": {"on_each_member's_sign": {"agree": 28, "disagree": 0}, "on_each_pair's_order": {"agree": 275, "disagree": 1, "too_close_to_tell": 102}, "mean_difference": -0.465, "mean_absolute_difference_as_percent_of_the_mean_size": 38.4, "mean_absolute_difference_in_changes_between_members_as_percent_of_their_mean_size": 30.8}, "HISS against r²SCAN": {"on_each_member's_sign": {"agree": 28, "disagree": 0}, "on_each_pair's_order": {"agree": 247, "disagree": 16, "too_close_to_tell": 115}, "mean_difference": -0.477, "mean_absolute_difference_as_percent_of_the_mean_size": 39.4, "mean_absolute_difference_in_changes_between_members_as_percent_of_their_mean_size": 62.0}, "HSE06, relaxed against r²SCAN": {"on_each_member's_sign": {"agree": 27, "disagree": 0}, "on_each_pair's_order": {"agree": 260, "disagree": 0, "too_close_to_tell": 91}, "mean_difference": -0.177, "mean_absolute_difference_as_percent_of_the_mean_size": 14.7, "mean_absolute_difference_in_changes_between_members_as_percent_of_their_mean_size": 28.2}}}, {"quantity": "the formation energy at charge −1 with H⁻ alone, in eV", "methods_and_checks": ["Plane-wave PAW DFT, in periodic amorphous cells of about 72 metal atoms that a learned potential quenched and r²SCAN relaxed. r²SCAN found the structures, and the hybrids are single points there. DD-PBE0 has 1/ε∞ of exact exchange, and HISS is a double range-separated hybrid. \"HSE06, relaxed\" is no single point, but has each structure converged again in HSE06. At each charge DFT relaxed starting structures about the site, and for a full shell that stayed there a learned potential proposed more. The lowest form at the site was taken, which needn't be the lowest in the cell. Where hops were searched, it then settled, step by step, into any lower minimum that it reaches with its electrons kept, either over less than 0.2 eV or, if that minimum is no hop away, by a way no higher than its lowest hop. Values are for the settled form unless they say otherwise. H was searched throughout one sphere, of radius 3.5 Å about an O, so its forms lie at different places. At +1 it's a hydroxyl. At −1 it was searched as H⁻ on metal, and separately as a hydroxyl beside two electrons that metals trap within 4.2 Å of the H, and a level takes the lower of those in each method unless it says otherwise. That second search mostly began by drawing two metals together as the O between them made way. It had no learned potential, hops or settling, so how fast its form arises is unknown, and charge 0 wasn't started from it. A formation energy has the Fermi level at the conduction edge, counts O from ½O₂ and H from ½H₂ at rest, and has Kumagai and Oba's correction for a charge's images. A level (q/q′) is the Fermi level at which those charges tie. Levels are counted from the same method's conduction edge in the perfect cell, with its atoms at rest, so a negative one is in the gap and a positive one in the band. A site that has no such form, as one that traps nothing, has no value. From each method's conduction edge, 29 levels lay on average 0.57 eV higher in r²SCAN than in the RPA with G₀W₀'s edge, and 0.40 higher in HSE06 (19 and 14% of G₀W₀'s gap). DD-PBE0's and HISS's differed from the RPA's by 2 and 5% of it (root mean squares), though their gaps are 17% wider. In a larger sample r²SCAN's offset from the RPA was about 60% greater in Ga₂O₃ than in In-rich films, and HSE06's 35% (from seven and eight levels), so both probably understate a fall in levels with Ga. Shallow forms may ionise in a larger cell, and are commonest in films with little Ga. We found no measured thermodynamic level or formation energy of this defect in an amorphous film, so those and their trends with composition are unchecked. r²SCAN and HSE06 make H a shallow donor in crystalline ZnO, In₂O₃ and β-Ga₂O₃, as H or muonium is observed to be, while DD-PBE0 and HISS put its (+1/−1) level 0.3 eV under β-Ga₂O₃'s conduction edge. In dense amorphous InGaZnO₄ each method makes the lowest H⁺ stabler than the lowest H⁻ up to the conduction edge, in all eight cells, and in HSE06 no neutral atom was stable at any of 58 sites, as measured carriers and muons imply. A hydroxyl beside two trapped electrons, which was searched after that check, is stabler than the cell's lowest H⁺ at the edge in one of them in DD-PBE0 and HISS, and in none in r²SCAN or HSE06. With no bar set, H⁻'s filled level there (at the 50 or so sites where it stood out from the valence band) was on average 27% shallower in HSE06 than a measured state that grows with H but may be OH's, and 3 to 6% deeper in HISS and DD-PBE0. Five of hydrogen's harmonic wavenumbers in crystalline ZnO and In₂O₃ were 5.3% from measured ones in r²SCAN (root mean square, with the stretches' anharmonicity taken out), which just misses our bar of 5%. HSE06's gap of amorphous InGaZnO₄ is 21% under measured ones, and DD-PBE0's and HISS's are 8 to 9% over."], "members": [{"member": "cell 1, site 103", "note": "Its own metals are Zn2.", "r²SCAN": 1.41, "HSE06": 1.32, "DD-PBE0": 0.99, "HISS": 0.94, "HSE06, relaxed": 1.28}, {"member": "cell 1, site 137", "note": "Its own metals are InZn.", "r²SCAN": 1.96, "HSE06": 1.77, "DD-PBE0": 1.44, "HISS": 1.36, "HSE06, relaxed": 1.74}, {"member": "cell 1, site 138", "note": "Its own metals are Ga.", "r²SCAN": 1.44, "HSE06": 1.3, "DD-PBE0": 0.97, "HISS": 0.91, "HSE06, relaxed": 1.28}, {"member": "cell 1, site 149", "note": "Its own metals are InZn.", "r²SCAN": 1.35, "HSE06": 1.19, "DD-PBE0": 0.86, "HISS": 0.78, "HSE06, relaxed": 1.16}, {"member": "cell 2, site 109", "note": "Its own metals are Zn2.", "r²SCAN": 1.2, "HSE06": 1.05, "DD-PBE0": 0.72, "HISS": 0.6, "HSE06, relaxed": 1.01}, {"member": "cell 2, site 112", "note": "Its own metals are Zn3.", "r²SCAN": 0.89, "HSE06": 0.91, "DD-PBE0": 0.58, "HISS": 0.63, "HSE06, relaxed": 0.88}, {"member": "cell 2, site 133", "note": "Its own metals are InZn.", "r²SCAN": 1.33, "HSE06": 1.28, "DD-PBE0": 0.95, "HISS": 1.01, "HSE06, relaxed": 1.24}, {"member": "cell 2, site 145", "note": "Its own metals are In3.", "r²SCAN": 1.27, "HSE06": 1.15, "DD-PBE0": 0.81, "HISS": 0.76, "HSE06, relaxed": 1.11}, {"member": "cell 3, site 131", "note": "Its own metals are Zn2.", "r²SCAN": 1.27, "HSE06": 1.23, "DD-PBE0": 0.9, "HISS": 0.96, "HSE06, relaxed": 1.21}, {"member": "cell 3, site 73", "note": "Its own metals are Zn2.", "r²SCAN": 0.8, "HSE06": 0.82, "DD-PBE0": 0.49, "HISS": 0.58, "HSE06, relaxed": 0.78}, {"member": "cell 3, site 79", "note": "Its own metals are InZn.", "r²SCAN": 1.33, "HSE06": 1.24, "DD-PBE0": 0.91, "HISS": 0.93, "HSE06, relaxed": 1.22}, {"member": "cell 3, site 97", "note": "Its own metals are In2.", "r²SCAN": 1.23, "HSE06": 1.13, "DD-PBE0": 0.8, "HISS": 0.83, "HSE06, relaxed": 1.09}, {"member": "cell 4, site 100", "note": "Its own metals are InZn.", "r²SCAN": 1.32, "HSE06": 1.18, "DD-PBE0": 0.85, "HISS": 0.85, "HSE06, relaxed": 1.14}, {"member": "cell 4, site 115", "note": "Its own metals are InZn.", "r²SCAN": 1.59, "HSE06": 1.57, "DD-PBE0": 1.24, "HISS": 1.2, "HSE06, relaxed": 1.54}, {"member": "cell 4, site 151", "note": "Its own metals are In2Zn.", "r²SCAN": 1.22, "HSE06": 1.07, "DD-PBE0": 0.73, "HISS": 0.69, "HSE06, relaxed": 1.03}, {"member": "cell 4, site 81", "note": "Its own metals are In3.", "r²SCAN": 1.63, "HSE06": 1.49, "DD-PBE0": 1.16, "HISS": 1.14, "HSE06, relaxed": 1.43}, {"member": "cell 5, site 123", "note": "Its own metals are InZn.", "r²SCAN": 1.44, "HSE06": 1.42, "DD-PBE0": 1.09, "HISS": 1.18, "HSE06, relaxed": 1.4}, {"member": "cell 5, site 148", "note": "Its own metals are In.", "r²SCAN": 1.41, "HSE06": 1.31, "DD-PBE0": 0.98, "HISS": 0.99, "HSE06, relaxed": 1.27}, {"member": "cell 5, site 156", "note": "Its own metals are InZn2.", "r²SCAN": 1.04, "HSE06": 0.8, "DD-PBE0": 0.46, "HISS": 0.3, "HSE06, relaxed": 0.77}, {"member": "cell 5, site 76", "note": "Its own metals are InZn2.", "r²SCAN": 0.73, "HSE06": 0.48, "DD-PBE0": 0.15, "HISS": 0.01, "HSE06, relaxed": 0.44}, {"member": "cell 6, site 120", "note": "Its own metals are Zn.", "r²SCAN": 1.78, "HSE06": 1.73, "DD-PBE0": 1.4, "HISS": 1.45, "HSE06, relaxed": 1.7}, {"member": "cell 6, site 130", "note": "Its own metals are Zn2.", "r²SCAN": 1.33, "HSE06": 1.28, "DD-PBE0": 0.94, "HISS": 0.99, "HSE06, relaxed": 1.23}, {"member": "cell 6, site 133", "note": "Its own metals are In2.", "r²SCAN": 1.78, "HSE06": 1.52, "DD-PBE0": 1.18, "HISS": 1.02, "HSE06, relaxed": 1.48}, {"member": "cell 6, site 82", "note": "Its own metals are InZn2.", "r²SCAN": 0.99, "HSE06": 0.85, "DD-PBE0": 0.51, "HISS": 0.4, "HSE06, relaxed": 0.81}, {"member": "cell 7, site 100", "note": "Its own metals are InZn3.", "r²SCAN": 1.48, "HSE06": 1.21, "DD-PBE0": 0.88, "HISS": 0.73, "HSE06, relaxed": 1.18}, {"member": "cell 7, site 101", "note": "Its own metals are InZn.", "r²SCAN": 1.42, "HSE06": 1.37, "DD-PBE0": 1.04, "HISS": 1.05, "HSE06, relaxed": 1.34}, {"member": "cell 7, site 121", "note": "Its own metals are Zn2.", "r²SCAN": 0.97, "HSE06": 0.83, "DD-PBE0": 0.49, "HISS": 0.41, "HSE06, relaxed": 0.79}, {"member": "cell 7, site 139", "note": "Its own metals are In2.", "r²SCAN": 1.41, "HSE06": 1.27, "DD-PBE0": 0.94, "HISS": 0.89, "HSE06, relaxed": 1.22}], "agreement": {"margin": 0.05, "all methods": {"on_each_member's_sign": {"agree": 27, "disagree": 0, "too_close_to_tell": 1}, "on_each_pair's_order": {"agree": 279, "disagree": 28, "too_close_to_tell": 71}}, "HSE06 against r²SCAN": {"on_each_member's_sign": {"agree": 28, "disagree": 0}, "on_each_pair's_order": {"agree": 301, "disagree": 9, "too_close_to_tell": 68}, "mean_difference": -0.116, "mean_absolute_difference_as_percent_of_the_mean_size": 9.0, "mean_absolute_difference_in_changes_between_members_as_percent_of_their_mean_size": 28.1}, "DD-PBE0 against r²SCAN": {"on_each_member's_sign": {"agree": 28, "disagree": 0}, "on_each_pair's_order": {"agree": 301, "disagree": 10, "too_close_to_tell": 67}, "mean_difference": -0.449, "mean_absolute_difference_as_percent_of_the_mean_size": 33.9, "mean_absolute_difference_in_changes_between_members_as_percent_of_their_mean_size": 28.7}, "HISS against r²SCAN": {"on_each_member's_sign": {"agree": 27, "disagree": 0, "too_close_to_tell": 1}, "on_each_pair's_order": {"agree": 280, "disagree": 28, "too_close_to_tell": 70}, "mean_difference": -0.48, "mean_absolute_difference_as_percent_of_the_mean_size": 36.3, "mean_absolute_difference_in_changes_between_members_as_percent_of_their_mean_size": 55.1}, "HSE06, relaxed against r²SCAN": {"on_each_member's_sign": {"agree": 28, "disagree": 0}, "on_each_pair's_order": {"agree": 299, "disagree": 8, "too_close_to_tell": 71}, "mean_difference": -0.152, "mean_absolute_difference_as_percent_of_the_mean_size": 11.5, "mean_absolute_difference_in_changes_between_members_as_percent_of_their_mean_size": 29.1}}}, {"quantity": "the energy at charge −1 of the hydroxyl beside trapped electrons, over H⁻'s, in eV", "methods_and_checks": ["Plane-wave PAW DFT, in periodic amorphous cells of about 72 metal atoms that a learned potential quenched and r²SCAN relaxed. r²SCAN found the structures, and the hybrids are single points there. DD-PBE0 has 1/ε∞ of exact exchange, and HISS is a double range-separated hybrid. \"HSE06, relaxed\" is no single point, but has each structure converged again in HSE06. At each charge DFT relaxed starting structures about the site, and for a full shell that stayed there a learned potential proposed more. The lowest form at the site was taken, which needn't be the lowest in the cell. Where hops were searched, it then settled, step by step, into any lower minimum that it reaches with its electrons kept, either over less than 0.2 eV or, if that minimum is no hop away, by a way no higher than its lowest hop. Values are for the settled form unless they say otherwise. H was searched throughout one sphere, of radius 3.5 Å about an O, so its forms lie at different places. At +1 it's a hydroxyl. At −1 it was searched as H⁻ on metal, and separately as a hydroxyl beside two electrons that metals trap within 4.2 Å of the H, and a level takes the lower of those in each method unless it says otherwise. That second search mostly began by drawing two metals together as the O between them made way. It had no learned potential, hops or settling, so how fast its form arises is unknown, and charge 0 wasn't started from it. A formation energy has the Fermi level at the conduction edge, counts O from ½O₂ and H from ½H₂ at rest, and has Kumagai and Oba's correction for a charge's images. A level (q/q′) is the Fermi level at which those charges tie. Levels are counted from the same method's conduction edge in the perfect cell, with its atoms at rest, so a negative one is in the gap and a positive one in the band. A site that has no such form, as one that traps nothing, has no value. From each method's conduction edge, 29 levels lay on average 0.57 eV higher in r²SCAN than in the RPA with G₀W₀'s edge, and 0.40 higher in HSE06 (19 and 14% of G₀W₀'s gap). DD-PBE0's and HISS's differed from the RPA's by 2 and 5% of it (root mean squares), though their gaps are 17% wider. In a larger sample r²SCAN's offset from the RPA was about 60% greater in Ga₂O₃ than in In-rich films, and HSE06's 35% (from seven and eight levels), so both probably understate a fall in levels with Ga. Shallow forms may ionise in a larger cell, and are commonest in films with little Ga. We found no measured thermodynamic level or formation energy of this defect in an amorphous film, so those and their trends with composition are unchecked. r²SCAN and HSE06 make H a shallow donor in crystalline ZnO, In₂O₃ and β-Ga₂O₃, as H or muonium is observed to be, while DD-PBE0 and HISS put its (+1/−1) level 0.3 eV under β-Ga₂O₃'s conduction edge. In dense amorphous InGaZnO₄ each method makes the lowest H⁺ stabler than the lowest H⁻ up to the conduction edge, in all eight cells, and in HSE06 no neutral atom was stable at any of 58 sites, as measured carriers and muons imply. A hydroxyl beside two trapped electrons, which was searched after that check, is stabler than the cell's lowest H⁺ at the edge in one of them in DD-PBE0 and HISS, and in none in r²SCAN or HSE06. With no bar set, H⁻'s filled level there (at the 50 or so sites where it stood out from the valence band) was on average 27% shallower in HSE06 than a measured state that grows with H but may be OH's, and 3 to 6% deeper in HISS and DD-PBE0. Five of hydrogen's harmonic wavenumbers in crystalline ZnO and In₂O₃ were 5.3% from measured ones in r²SCAN (root mean square, with the stretches' anharmonicity taken out), which just misses our bar of 5%. HSE06's gap of amorphous InGaZnO₄ is 21% under measured ones, and DD-PBE0's and HISS's are 8 to 9% over."], "members": [{"member": "cell 1, site 103", "r²SCAN": 0.12, "HSE06": -0.01, "DD-PBE0": 0.01, "HISS": 0.1, "HSE06, relaxed": 0.0}, {"member": "cell 1, site 137", "r²SCAN": -0.88, "HSE06": -0.88, "DD-PBE0": -0.87, "HISS": -0.7, "HSE06, relaxed": -0.85}, {"member": "cell 1, site 138", "note": "Its trapped form is shallow in r²SCAN.", "r²SCAN": -0.23, "HSE06": -0.28, "DD-PBE0": -0.27, "HISS": -0.02}, {"member": "cell 1, site 149", "note": "Its trapped form is shallow in r²SCAN.", "r²SCAN": -0.18, "HSE06": -0.3, "DD-PBE0": -0.29, "HISS": -0.23, "HSE06, relaxed": -0.3}, {"member": "cell 2, site 109", "note": "Its trapped form is shallow in r²SCAN.", "r²SCAN": -1.18, "HSE06": -0.92, "DD-PBE0": -0.91, "HISS": -0.64, "HSE06, relaxed": -0.9}, {"member": "cell 2, site 112", "note": "Its trapped form is shallow in r²SCAN.", "r²SCAN": -0.46, "HSE06": -0.69, "DD-PBE0": -0.67, "HISS": -0.67, "HSE06, relaxed": -0.7}, {"member": "cell 2, site 133", "note": "Its trapped form is shallow in r²SCAN.", "r²SCAN": -1.02, "HSE06": -0.87, "DD-PBE0": -0.87, "HISS": -0.8}, {"member": "cell 2, site 145", "r²SCAN": -1.02, "HSE06": -1.1, "DD-PBE0": -1.09, "HISS": -1.07, "HSE06, relaxed": -1.13}, {"member": "cell 3, site 131", "note": "Its trapped form is shallow in r²SCAN.", "r²SCAN": -0.69, "HSE06": -0.72, "DD-PBE0": -0.71, "HISS": -0.54, "HSE06, relaxed": -0.72}, {"member": "cell 3, site 73", "r²SCAN": -0.49, "HSE06": -0.66, "DD-PBE0": -0.66, "HISS": -0.61, "HSE06, relaxed": -0.64}, {"member": "cell 3, site 79", "note": "Its trapped form is shallow in r²SCAN.", "r²SCAN": -0.32, "HSE06": -0.43, "DD-PBE0": -0.41, "HISS": -0.3, "HSE06, relaxed": -0.45}, {"member": "cell 3, site 97", "r²SCAN": -0.65, "HSE06": -0.63, "DD-PBE0": -0.61, "HISS": -0.37, "HSE06, relaxed": -0.61}, {"member": "cell 4, site 100", "note": "Its trapped form is shallow in r²SCAN.", "r²SCAN": -0.02, "HSE06": -0.07, "DD-PBE0": -0.05, "HISS": 0.09, "HSE06, relaxed": -0.06}, {"member": "cell 4, site 115", "note": "Its trapped form is shallow in r²SCAN.", "r²SCAN": -0.35, "HSE06": -0.39, "DD-PBE0": -0.38, "HISS": -0.2}, {"member": "cell 4, site 151", "note": "Its trapped form is shallow in r²SCAN.", "r²SCAN": -0.33, "DD-PBE0": -0.35, "HISS": -0.23, "HSE06, relaxed": -0.37}, {"member": "cell 4, site 81", "note": "Its trapped form is shallow in r²SCAN.", "r²SCAN": -0.55, "HSE06": -0.57, "DD-PBE0": -0.56, "HISS": -0.43, "HSE06, relaxed": -0.55}, {"member": "cell 5, site 123", "note": "Its trapped form is shallow in r²SCAN.", "r²SCAN": -0.77, "HSE06": -0.83, "DD-PBE0": -0.8, "HISS": -0.66, "HSE06, relaxed": -0.86}, {"member": "cell 5, site 148", "note": "Its trapped form is shallow in r²SCAN.", "r²SCAN": -0.42, "DD-PBE0": -0.33, "HISS": -0.15, "HSE06, relaxed": -0.37}, {"member": "cell 5, site 156", "note": "Its trapped form is shallow in r²SCAN.", "r²SCAN": -0.61, "HSE06": -0.53, "DD-PBE0": -0.5, "HISS": -0.14, "HSE06, relaxed": -0.54}, {"member": "cell 5, site 76", "note": "Its trapped form is shallow in r²SCAN.", "r²SCAN": -0.31, "HSE06": -0.32, "DD-PBE0": -0.31, "HISS": -0.21, "HSE06, relaxed": -0.32}, {"member": "cell 6, site 120", "note": "Its trapped form is shallow in r²SCAN.", "r²SCAN": -0.72, "HSE06": -0.85, "DD-PBE0": -0.84, "HISS": -0.78, "HSE06, relaxed": -0.86}, {"member": "cell 6, site 130", "note": "Its trapped form is shallow in r²SCAN.", "r²SCAN": 0.03, "HSE06": -0.01, "DD-PBE0": 0.0, "HISS": 0.21, "HSE06, relaxed": 0.0}, {"member": "cell 6, site 133", "note": "Its trapped form is shallow in r²SCAN.", "r²SCAN": -0.33, "HSE06": -0.31, "DD-PBE0": -0.28, "HISS": -0.01, "HSE06, relaxed": -0.32}, {"member": "cell 6, site 82", "note": "Its trapped form is shallow in r²SCAN.", "r²SCAN": -0.18, "HSE06": -0.25, "DD-PBE0": -0.24, "HISS": -0.11, "HSE06, relaxed": -0.24}, {"member": "cell 7, site 100", "note": "Its trapped form is shallow in r²SCAN.", "r²SCAN": -1.47, "HSE06": -1.44, "DD-PBE0": -1.44, "HISS": -1.29, "HSE06, relaxed": -1.45}, {"member": "cell 7, site 101", "note": "Its trapped form is shallow in r²SCAN.", "r²SCAN": -0.43, "DD-PBE0": -0.3, "HISS": 0.0, "HSE06, relaxed": -0.41}, {"member": "cell 7, site 121", "note": "Its trapped form is shallow in r²SCAN.", "r²SCAN": -0.29, "HSE06": -0.47, "DD-PBE0": -0.47, "HISS": -0.45, "HSE06, relaxed": -0.48}, {"member": "cell 7, site 139", "r²SCAN": -1.14, "HSE06": -1.35, "DD-PBE0": -1.35, "HISS": -1.42, "HSE06, relaxed": -1.31}]}, {"quantity": "the barrier of the lowest hop found at charge +1 (the proton moves to another O), in eV", "methods_and_checks": ["Plane-wave PAW DFT, in periodic amorphous cells of about 72 metal atoms that a learned potential quenched and r²SCAN relaxed. r²SCAN found the structures, and the hybrids are single points there. DD-PBE0 has 1/ε∞ of exact exchange, and HISS is a double range-separated hybrid. \"HSE06, relaxed\" is no single point, but has each structure converged again in HSE06. At each charge DFT relaxed starting structures about the site, and for a full shell that stayed there a learned potential proposed more. The lowest form at the site was taken, which needn't be the lowest in the cell. Where hops were searched, it then settled, step by step, into any lower minimum that it reaches with its electrons kept, either over less than 0.2 eV or, if that minimum is no hop away, by a way no higher than its lowest hop. Values are for the settled form unless they say otherwise. H was searched throughout one sphere, of radius 3.5 Å about an O, so its forms lie at different places. At +1 it's a hydroxyl. At −1 it was searched as H⁻ on metal, and separately as a hydroxyl beside two electrons that metals trap within 4.2 Å of the H, and a level takes the lower of those in each method unless it says otherwise. That second search mostly began by drawing two metals together as the O between them made way. It had no learned potential, hops or settling, so how fast its form arises is unknown, and charge 0 wasn't started from it. A hop moves an O or H by over 1.5 Å to another site, or changes what an H is bonded to. It keeps any trapped electrons at every minimum and saddle on its way, and in r²SCAN has a barrier back of at least 0.15 eV. Its barrier is r²SCAN's highest saddle over the start, with no zero-point energy or correction for images. Where it has several, those within 0.1 eV of that one were tested too, and some lower ones, as where its prefactor is large. Its rate adds the waiting time over any of them that lengthens the wait by a quarter or more in some method. An untested one may still be the slowest. A rate is along that one way, and counts no time in any minimum but the start. A hop's end may fall further. A single hop may be undone, so these aren't the activation energies of diffusion. A hop is a site's lowest of its sort in r²SCAN, even where the defect would sooner ionise. A site has no value where none of that sort was converged, and may have none where its search suggests a lower one, so those that have one needn't be typical. Nor has it one in a method in which the hop is shallow, with a filled level at its start or a counted saddle over the conduction edge or within 0.3 eV of it. Against the RPA at the same structures, 36 barriers of defects with H were on average 12% lower in r²SCAN, and 7 to 8% in HSE06 and DD-PBE0, while HISS's scattered by 12%. For 24 of bare vacancies, the root mean square difference was 5% in HSE06 and DD-PBE0, 10% in r²SCAN and 14% in HISS. Converged again in cells eight times as large, in r²SCAN at the lower cutoff, 61 barriers moved by 0.10 eV (root mean square; 12% of their mean), and most where the defect rearranges the film widely. Nine more had saddles whose filled level lay over r²SCAN's conduction edge or within 0.3 eV of it, and at least four of those ionised. Even with their electrons kept at the defect, the nine fell by 25% on average (17% in HSE06 at those structures), and two by over 75%. We found no measurement of single hops in a film, or of H⁻'s, so only H⁺'s long-range diffusion was tested. For H⁺ in crystalline In₂O₃, HSE06's diffusivity at 450 °C was 6 times the measured one, within our bar of 30 times, but its activation energy was 44% (0.21 eV) too high, which misses our bar of 25%. In amorphous InGaZnO₄, HSE06's diffusivity (a geometric mean of eight cells) was off from four measured ones by a factor of 12 (from the logarithms' root mean square), within the bar of 30, being about 12 times too low at 100 °C and 19 times too high at 400. Its activation energy was 54% (0.44 eV) over the slope through those four, which misses the bar of 25%, and the other methods' were 46 to 68% over. The search was widened after the first comparison, in which HSE06 had a factor of 14 and 61%. The four are from one study, by way of a later paper's figure, of films rich in H whose ratio we took to be 1:1:1, and don't lie on one line: deuterium's slope up to 200 °C is 0.89 eV, and H's from 300 °C is 1.29. In crystalline ZnO, where we set no bar as measured slopes disagree, HSE06's diffusivity at 300 °C was about 85 times two measured ones, which traps may lower. Models of films' anneals and transistors' drift that were built on like calculations have missed their tests against measurements."], "members": [{"member": "cell 1, site 103", "note": "Its own metals are InZn2.", "r²SCAN": 0.85, "HSE06": 0.83, "DD-PBE0": 0.83, "HISS": 0.88, "HSE06, relaxed": 0.83}, {"member": "cell 1, site 137", "note": "Its own metals are InZn2.", "r²SCAN": 0.4, "HSE06": 0.41, "DD-PBE0": 0.41, "HSE06, relaxed": 0.43}, {"member": "cell 1, site 138", "note": "Its own metals are In2Zn.", "r²SCAN": 0.48, "HSE06": 0.42, "DD-PBE0": 0.42, "HSE06, relaxed": 0.43}, {"member": "cell 1, site 149", "note": "Its own metals are In2Zn.", "r²SCAN": 0.29, "HSE06": 0.41, "DD-PBE0": 0.41, "HISS": 0.53, "HSE06, relaxed": 0.4}, {"member": "cell 2, site 109", "note": "Its own metals are InZn2.", "r²SCAN": 0.31, "HSE06": 0.37, "DD-PBE0": 0.38, "HISS": 0.58, "HSE06, relaxed": 0.37}, {"member": "cell 2, site 112", "note": "Its own metals are In2Zn.", "r²SCAN": 0.59, "HSE06": 0.62, "DD-PBE0": 0.63, "HISS": 0.71, "HSE06, relaxed": 0.63}, {"member": "cell 2, site 133", "note": "Its own metals are InGaZn.", "r²SCAN": 0.31, "HSE06": 0.37, "DD-PBE0": 0.38, "HISS": 0.51, "HSE06, relaxed": 0.37}, {"member": "cell 3, site 131", "note": "Its own metals are In2Zn.", "r²SCAN": 0.55, "HSE06": 0.53, "DD-PBE0": 0.54, "HISS": 0.6, "HSE06, relaxed": 0.53}, {"member": "cell 3, site 73", "note": "Its own metals are In2Zn.", "r²SCAN": 0.72, "HSE06": 0.83, "DD-PBE0": 0.83, "HISS": 0.9, "HSE06, relaxed": 0.81}, {"member": "cell 3, site 79", "note": "Its own metals are In2Zn.", "r²SCAN": 0.8, "HSE06": 0.66, "DD-PBE0": 0.64, "HISS": 0.43, "HSE06, relaxed": 0.66}, {"member": "cell 3, site 97", "note": "Its own metals are InZn2.", "r²SCAN": 1.25, "HSE06": 1.36, "DD-PBE0": 1.37, "HISS": 1.54, "HSE06, relaxed": 1.36}, {"member": "cell 4, site 100", "note": "Its own metals are In2Zn.", "r²SCAN": 0.4, "HSE06": 0.42, "DD-PBE0": 0.43, "HISS": 0.49, "HSE06, relaxed": 0.42}, {"member": "cell 4, site 115", "note": "Its own metals are In2Zn.", "r²SCAN": 0.4, "HSE06": 0.4, "DD-PBE0": 0.41, "HISS": 0.45, "HSE06, relaxed": 0.4}, {"member": "cell 4, site 151", "note": "Its own metals are In2.", "r²SCAN": 0.22, "HSE06": 0.21, "DD-PBE0": 0.21, "HISS": 0.2, "HSE06, relaxed": 0.21}, {"member": "cell 4, site 81", "note": "Its own metals are InZn2.", "r²SCAN": 0.49, "HSE06": 0.55, "DD-PBE0": 0.56, "HISS": 0.66, "HSE06, relaxed": 0.55}, {"member": "cell 5, site 123", "note": "Its own metals are In3.", "r²SCAN": 0.41, "HSE06": 0.45, "DD-PBE0": 0.46, "HISS": 0.54, "HSE06, relaxed": 0.44}, {"member": "cell 5, site 148", "note": "Its own metals are InZn2.", "r²SCAN": 0.44, "HSE06": 0.52, "DD-PBE0": 0.52, "HISS": 0.6, "HSE06, relaxed": 0.53}, {"member": "cell 5, site 156", "note": "Its own metals are Zn3.", "r²SCAN": 0.66, "HSE06": 0.67, "DD-PBE0": 0.68, "HISS": 0.73, "HSE06, relaxed": 0.68}, {"member": "cell 5, site 76", "note": "Its own metals are InZn2.", "r²SCAN": 0.73, "HSE06": 0.79, "DD-PBE0": 0.8, "HISS": 0.92, "HSE06, relaxed": 0.79}, {"member": "cell 6, site 120", "note": "Its own metals are In3.", "r²SCAN": 0.31, "HSE06": 0.27, "DD-PBE0": 0.28, "HISS": 0.34, "HSE06, relaxed": 0.26}, {"member": "cell 6, site 130", "note": "Its own metals are In2Zn.", "r²SCAN": 0.69, "HSE06": 0.76, "DD-PBE0": 0.77, "HISS": 0.82, "HSE06, relaxed": 0.75}, {"member": "cell 6, site 133", "note": "Its own metals are In3.", "r²SCAN": 0.5, "HSE06": 0.53, "DD-PBE0": 0.54, "HISS": 0.65, "HSE06, relaxed": 0.54}, {"member": "cell 6, site 82", "note": "Its own metals are In2Zn.", "r²SCAN": 0.78, "HSE06": 0.77, "DD-PBE0": 0.78, "HISS": 0.83, "HSE06, relaxed": 0.77}, {"member": "cell 7, site 100", "note": "Its own metals are In2Zn.", "r²SCAN": 0.7, "HSE06": 0.73, "DD-PBE0": 0.74, "HISS": 0.77, "HSE06, relaxed": 0.73}, {"member": "cell 7, site 101", "note": "Its own metals are In3.", "r²SCAN": 0.7, "HSE06": 0.76, "DD-PBE0": 0.77, "HISS": 0.83}, {"member": "cell 7, site 121", "note": "Its own metals are In2.", "r²SCAN": 0.68, "HSE06": 0.77, "DD-PBE0": 0.78, "HISS": 0.92, "HSE06, relaxed": 0.78}, {"member": "cell 7, site 139", "note": "Its own metals are In3.", "r²SCAN": 0.85, "HSE06": 0.95, "DD-PBE0": 0.97, "HISS": 1.16, "HSE06, relaxed": 0.96}]}, {"quantity": "the barrier of the lowest hop found at charge −1 (H moves among the metals), in eV", "methods_and_checks": ["Plane-wave PAW DFT, in periodic amorphous cells of about 72 metal atoms that a learned potential quenched and r²SCAN relaxed. r²SCAN found the structures, and the hybrids are single points there. DD-PBE0 has 1/ε∞ of exact exchange, and HISS is a double range-separated hybrid. \"HSE06, relaxed\" is no single point, but has each structure converged again in HSE06. At each charge DFT relaxed starting structures about the site, and for a full shell that stayed there a learned potential proposed more. The lowest form at the site was taken, which needn't be the lowest in the cell. Where hops were searched, it then settled, step by step, into any lower minimum that it reaches with its electrons kept, either over less than 0.2 eV or, if that minimum is no hop away, by a way no higher than its lowest hop. Values are for the settled form unless they say otherwise. H was searched throughout one sphere, of radius 3.5 Å about an O, so its forms lie at different places. At +1 it's a hydroxyl. At −1 it was searched as H⁻ on metal, and separately as a hydroxyl beside two electrons that metals trap within 4.2 Å of the H, and a level takes the lower of those in each method unless it says otherwise. That second search mostly began by drawing two metals together as the O between them made way. It had no learned potential, hops or settling, so how fast its form arises is unknown, and charge 0 wasn't started from it. A hop moves an O or H by over 1.5 Å to another site, or changes what an H is bonded to. It keeps any trapped electrons at every minimum and saddle on its way, and in r²SCAN has a barrier back of at least 0.15 eV. Its barrier is r²SCAN's highest saddle over the start, with no zero-point energy or correction for images. Where it has several, those within 0.1 eV of that one were tested too, and some lower ones, as where its prefactor is large. Its rate adds the waiting time over any of them that lengthens the wait by a quarter or more in some method. An untested one may still be the slowest. A rate is along that one way, and counts no time in any minimum but the start. A hop's end may fall further. A single hop may be undone, so these aren't the activation energies of diffusion. A hop is a site's lowest of its sort in r²SCAN, even where the defect would sooner ionise. A site has no value where none of that sort was converged, and may have none where its search suggests a lower one, so those that have one needn't be typical. Nor has it one in a method in which the hop is shallow, with a filled level at its start or a counted saddle over the conduction edge or within 0.3 eV of it. Against the RPA at the same structures, 36 barriers of defects with H were on average 12% lower in r²SCAN, and 7 to 8% in HSE06 and DD-PBE0, while HISS's scattered by 12%. For 24 of bare vacancies, the root mean square difference was 5% in HSE06 and DD-PBE0, 10% in r²SCAN and 14% in HISS. Converged again in cells eight times as large, in r²SCAN at the lower cutoff, 61 barriers moved by 0.10 eV (root mean square; 12% of their mean), and most where the defect rearranges the film widely. Nine more had saddles whose filled level lay over r²SCAN's conduction edge or within 0.3 eV of it, and at least four of those ionised. Even with their electrons kept at the defect, the nine fell by 25% on average (17% in HSE06 at those structures), and two by over 75%. We found no measurement of single hops in a film, or of H⁻'s, so only H⁺'s long-range diffusion was tested. For H⁺ in crystalline In₂O₃, HSE06's diffusivity at 450 °C was 6 times the measured one, within our bar of 30 times, but its activation energy was 44% (0.21 eV) too high, which misses our bar of 25%. In amorphous InGaZnO₄, HSE06's diffusivity (a geometric mean of eight cells) was off from four measured ones by a factor of 12 (from the logarithms' root mean square), within the bar of 30, being about 12 times too low at 100 °C and 19 times too high at 400. Its activation energy was 54% (0.44 eV) over the slope through those four, which misses the bar of 25%, and the other methods' were 46 to 68% over. The search was widened after the first comparison, in which HSE06 had a factor of 14 and 61%. The four are from one study, by way of a later paper's figure, of films rich in H whose ratio we took to be 1:1:1, and don't lie on one line: deuterium's slope up to 200 °C is 0.89 eV, and H's from 300 °C is 1.29. In crystalline ZnO, where we set no bar as measured slopes disagree, HSE06's diffusivity at 300 °C was about 85 times two measured ones, which traps may lower. Models of films' anneals and transistors' drift that were built on like calculations have missed their tests against measurements."], "members": [{"member": "cell 1, site 103", "note": "Its own metals are Zn2.", "r²SCAN": 0.51, "HSE06": 0.48, "DD-PBE0": 0.48, "HISS": 0.51, "HSE06, relaxed": 0.47}, {"member": "cell 1, site 137", "note": "Its own metals are InZn.", "r²SCAN": 0.25, "HSE06": 0.32, "DD-PBE0": 0.32, "HISS": 0.44, "HSE06, relaxed": 0.31}, {"member": "cell 1, site 138", "note": "Its own metals are Ga.", "r²SCAN": 0.41, "HSE06": 0.45, "DD-PBE0": 0.46, "HISS": 0.58, "HSE06, relaxed": 0.44}, {"member": "cell 1, site 149", "note": "Its own metals are InZn.", "r²SCAN": 0.51, "HSE06": 0.6, "DD-PBE0": 0.6, "HISS": 0.63, "HSE06, relaxed": 0.59}, {"member": "cell 2, site 109", "note": "Its own metals are Zn2. In r²SCAN it would probably ionise first.", "r²SCAN": 0.9, "HSE06": 0.95, "DD-PBE0": 0.96, "HISS": 1.15, "HSE06, relaxed": 0.95}, {"member": "cell 2, site 112", "note": "Its own metals are Zn3.", "r²SCAN": 1.1, "HSE06": 1.04, "DD-PBE0": 1.04, "HISS": 1.0}, {"member": "cell 2, site 133", "note": "Its own metals are InZn.", "r²SCAN": 0.93, "HSE06": 0.96, "DD-PBE0": 0.97, "HISS": 1.04, "HSE06, relaxed": 0.96}, {"member": "cell 2, site 145", "note": "Its own metals are In3. In r²SCAN it would probably ionise first.", "r²SCAN": 1.31, "HSE06": 1.32, "DD-PBE0": 1.32, "HISS": 1.45, "HSE06, relaxed": 1.31}, {"member": "cell 3, site 131", "note": "Its own metals are Zn2.", "r²SCAN": 0.37, "HSE06": 0.32, "DD-PBE0": 0.31, "HISS": 0.21, "HSE06, relaxed": 0.32}, {"member": "cell 3, site 73", "note": "Its own metals are Zn2.", "r²SCAN": 0.78, "HSE06": 0.78, "DD-PBE0": 0.78, "HISS": 0.8, "HSE06, relaxed": 0.77}, {"member": "cell 3, site 97", "note": "Its own metals are In2.", "r²SCAN": 0.75, "HSE06": 0.71, "DD-PBE0": 0.7, "HISS": 0.65, "HSE06, relaxed": 0.7}, {"member": "cell 4, site 100", "note": "Its own metals are InZn.", "HSE06": 0.66, "DD-PBE0": 0.66, "HISS": 0.71, "HSE06, relaxed": 0.67}, {"member": "cell 4, site 115", "note": "Its own metals are InZn.", "r²SCAN": 0.38, "HSE06": 0.38, "DD-PBE0": 0.38, "HISS": 0.49}, {"member": "cell 4, site 151", "note": "Its own metals are In2Zn.", "r²SCAN": 0.83, "HSE06": 0.87, "DD-PBE0": 0.88, "HISS": 1.0, "HSE06, relaxed": 0.88}, {"member": "cell 4, site 81", "note": "Its own metals are In3.", "r²SCAN": 0.47, "HSE06": 0.54, "DD-PBE0": 0.54, "HISS": 0.61, "HSE06, relaxed": 0.53}, {"member": "cell 5, site 123", "note": "Its own metals are InZn.", "r²SCAN": 0.74, "HSE06": 0.58, "DD-PBE0": 0.58, "HISS": 0.46, "HSE06, relaxed": 0.57}, {"member": "cell 5, site 148", "note": "Its own metals are In.", "HSE06": 0.39, "DD-PBE0": 0.4, "HISS": 0.48, "HSE06, relaxed": 0.4}, {"member": "cell 5, site 156", "note": "Its own metals are InZn2.", "r²SCAN": 1.14, "HSE06": 1.2, "DD-PBE0": 1.21, "HISS": 1.34, "HSE06, relaxed": 1.2}, {"member": "cell 5, site 76", "note": "Its own metals are InZn2.", "r²SCAN": 1.35, "HSE06": 1.45, "DD-PBE0": 1.46, "HISS": 1.72, "HSE06, relaxed": 1.45}, {"member": "cell 6, site 120", "note": "Its own metals are Zn.", "r²SCAN": 0.5, "HSE06": 0.49, "DD-PBE0": 0.49, "HISS": 0.51, "HSE06, relaxed": 0.48}, {"member": "cell 6, site 130", "note": "Its own metals are Zn2. In r²SCAN it would probably ionise first.", "r²SCAN": 1.16, "HSE06": 1.05, "DD-PBE0": 1.06, "HISS": 1.06, "HSE06, relaxed": 1.06}, {"member": "cell 6, site 133", "note": "Its own metals are In2. In r²SCAN it would probably ionise first.", "HSE06": 1.45, "DD-PBE0": 1.46, "HISS": 1.62, "HSE06, relaxed": 1.44}, {"member": "cell 7, site 100", "note": "Its own metals are InZn3.", "r²SCAN": 0.76, "HSE06": 0.89, "DD-PBE0": 0.89, "HISS": 0.98, "HSE06, relaxed": 0.89}, {"member": "cell 7, site 101", "note": "Its own metals are InZn.", "r²SCAN": 0.7, "HSE06": 0.65, "DD-PBE0": 0.65, "HISS": 0.62, "HSE06, relaxed": 0.66}, {"member": "cell 7, site 121", "note": "Its own metals are Zn2. In r²SCAN it would probably ionise first.", "r²SCAN": 1.68, "HSE06": 1.7, "DD-PBE0": 1.71, "HISS": 1.87, "HSE06, relaxed": 1.71}, {"member": "cell 7, site 139", "note": "Its own metals are In2.", "r²SCAN": 0.84, "HSE06": 0.86, "DD-PBE0": 0.87, "HISS": 0.99, "HSE06, relaxed": 0.86}]}, {"quantity": "the barrier of the lowest hop found at charge −1 (from H on metal to a hydroxyl), in eV", "methods_and_checks": ["Plane-wave PAW DFT, in periodic amorphous cells of about 72 metal atoms that a learned potential quenched and r²SCAN relaxed. r²SCAN found the structures, and the hybrids are single points there. DD-PBE0 has 1/ε∞ of exact exchange, and HISS is a double range-separated hybrid. \"HSE06, relaxed\" is no single point, but has each structure converged again in HSE06. At each charge DFT relaxed starting structures about the site, and for a full shell that stayed there a learned potential proposed more. The lowest form at the site was taken, which needn't be the lowest in the cell. Where hops were searched, it then settled, step by step, into any lower minimum that it reaches with its electrons kept, either over less than 0.2 eV or, if that minimum is no hop away, by a way no higher than its lowest hop. Values are for the settled form unless they say otherwise. H was searched throughout one sphere, of radius 3.5 Å about an O, so its forms lie at different places. At +1 it's a hydroxyl. At −1 it was searched as H⁻ on metal, and separately as a hydroxyl beside two electrons that metals trap within 4.2 Å of the H, and a level takes the lower of those in each method unless it says otherwise. That second search mostly began by drawing two metals together as the O between them made way. It had no learned potential, hops or settling, so how fast its form arises is unknown, and charge 0 wasn't started from it. A hop moves an O or H by over 1.5 Å to another site, or changes what an H is bonded to. It keeps any trapped electrons at every minimum and saddle on its way, and in r²SCAN has a barrier back of at least 0.15 eV. Its barrier is r²SCAN's highest saddle over the start, with no zero-point energy or correction for images. Where it has several, those within 0.1 eV of that one were tested too, and some lower ones, as where its prefactor is large. Its rate adds the waiting time over any of them that lengthens the wait by a quarter or more in some method. An untested one may still be the slowest. A rate is along that one way, and counts no time in any minimum but the start. A hop's end may fall further. A single hop may be undone, so these aren't the activation energies of diffusion. A hop is a site's lowest of its sort in r²SCAN, even where the defect would sooner ionise. A site has no value where none of that sort was converged, and may have none where its search suggests a lower one, so those that have one needn't be typical. Nor has it one in a method in which the hop is shallow, with a filled level at its start or a counted saddle over the conduction edge or within 0.3 eV of it. Against the RPA at the same structures, 36 barriers of defects with H were on average 12% lower in r²SCAN, and 7 to 8% in HSE06 and DD-PBE0, while HISS's scattered by 12%. For 24 of bare vacancies, the root mean square difference was 5% in HSE06 and DD-PBE0, 10% in r²SCAN and 14% in HISS. Converged again in cells eight times as large, in r²SCAN at the lower cutoff, 61 barriers moved by 0.10 eV (root mean square; 12% of their mean), and most where the defect rearranges the film widely. Nine more had saddles whose filled level lay over r²SCAN's conduction edge or within 0.3 eV of it, and at least four of those ionised. Even with their electrons kept at the defect, the nine fell by 25% on average (17% in HSE06 at those structures), and two by over 75%. We found no measurement of single hops in a film, or of H⁻'s, so only H⁺'s long-range diffusion was tested. For H⁺ in crystalline In₂O₃, HSE06's diffusivity at 450 °C was 6 times the measured one, within our bar of 30 times, but its activation energy was 44% (0.21 eV) too high, which misses our bar of 25%. In amorphous InGaZnO₄, HSE06's diffusivity (a geometric mean of eight cells) was off from four measured ones by a factor of 12 (from the logarithms' root mean square), within the bar of 30, being about 12 times too low at 100 °C and 19 times too high at 400. Its activation energy was 54% (0.44 eV) over the slope through those four, which misses the bar of 25%, and the other methods' were 46 to 68% over. The search was widened after the first comparison, in which HSE06 had a factor of 14 and 61%. The four are from one study, by way of a later paper's figure, of films rich in H whose ratio we took to be 1:1:1, and don't lie on one line: deuterium's slope up to 200 °C is 0.89 eV, and H's from 300 °C is 1.29. In crystalline ZnO, where we set no bar as measured slopes disagree, HSE06's diffusivity at 300 °C was about 85 times two measured ones, which traps may lower. Models of films' anneals and transistors' drift that were built on like calculations have missed their tests against measurements."], "members": [{"member": "cell 1, site 103", "note": "Its own metals are Zn2.", "HSE06": 1.53, "DD-PBE0": 1.55, "HISS": 1.8, "HSE06, relaxed": 1.54}, {"member": "cell 1, site 138", "note": "Its own metals are Ga.", "HSE06": 1.04, "DD-PBE0": 1.06, "HISS": 1.11, "HSE06, relaxed": 1.04}, {"member": "cell 2, site 112", "note": "Its own metals are Zn3.", "HSE06": 0.86, "DD-PBE0": 0.87, "HISS": 0.99, "HSE06, relaxed": 0.85}, {"member": "cell 2, site 145", "note": "Its own metals are In3. In r²SCAN it would probably ionise first.", "HSE06": 1.48, "DD-PBE0": 1.5, "HISS": 1.64, "HSE06, relaxed": 1.49}, {"member": "cell 4, site 151", "note": "Its own metals are In2Zn.", "HSE06": 1.24, "DD-PBE0": 1.24, "HISS": 1.25, "HSE06, relaxed": 1.24}, {"member": "cell 5, site 76", "note": "Its own metals are InZn2.", "HSE06": 1.29, "DD-PBE0": 1.3, "HISS": 1.49, "HSE06, relaxed": 1.29}, {"member": "cell 6, site 82", "note": "Its own metals are InZn2. In r²SCAN it would probably ionise first.", "HSE06": 1.27, "DD-PBE0": 1.29, "HISS": 1.51, "HSE06, relaxed": 1.27}, {"member": "cell 7, site 101", "note": "Its own metals are InZn.", "HSE06": 1.1, "DD-PBE0": 1.12, "HISS": 1.27, "HSE06, relaxed": 1.1}], "agreement": {"margin": 0.05, "all methods": {"on_each_member's_sign": {"agree": 8, "disagree": 0}, "on_each_pair's_order": {"agree": 23, "disagree": 0, "too_close_to_tell": 5}}, "DD-PBE0 against HSE06": {"on_each_member's_sign": {"agree": 8, "disagree": 0}, "on_each_pair's_order": {"agree": 24, "disagree": 0, "too_close_to_tell": 4}, "mean_difference": 0.015, "mean_absolute_difference_as_percent_of_the_mean_size": 1.2, "mean_absolute_difference_in_changes_between_members_as_percent_of_their_mean_size": 2.9}, "HISS against HSE06": {"on_each_member's_sign": {"agree": 8, "disagree": 0}, "on_each_pair's_order": {"agree": 23, "disagree": 0, "too_close_to_tell": 5}, "mean_difference": 0.156, "mean_absolute_difference_as_percent_of_the_mean_size": 12.7, "mean_absolute_difference_in_changes_between_members_as_percent_of_their_mean_size": 38.6}, "HSE06, relaxed against HSE06": {"on_each_member's_sign": {"agree": 8, "disagree": 0}, "on_each_pair's_order": {"agree": 24, "disagree": 0, "too_close_to_tell": 4}, "mean_difference": 0.00125, "mean_absolute_difference_as_percent_of_the_mean_size": 0.3, "mean_absolute_difference_in_changes_between_members_as_percent_of_their_mean_size": 2.5}}}]}